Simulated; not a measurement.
{"material": "Rh in Ni at 850 K", "family": "solutes at the grain boundaries of a chip's metals", "design": {"metal": "Ni", "solute": "Rh", "kelvin": 850}, "subject": "A solute's segregation to high-angle grain boundaries of a metal", "method": "The DFT code: r²SCAN with PAW at 420 eV and Gaussian smearing of 0.2 eV, extrapolated to none, with spin where the host is Ni, and a starting spin on solutes that may keep one. One solute lies in a cube of 108 atoms, or at one of three high-angle boundaries in a periodic bicrystal of 88 to 100. The learned potential PET-OMat (or PET-MAD, for O and F in Ni) picks up to four sites at each, and DFT relaxes them. The boundaries' widths, the harmonic vibrations and the thermal expansion come from such a potential. White and Coghlan's isotherm combines the sites. Each energy is corrected, from DFT's stress, for the strain that the cell would release if the grain could swell or the boundary widen. The boundary's stiffness is the potential's.", "check_against_measurements": {"summary": "Fourteen pairs, eleven in Cu or Ni and one each in Al, Pt and Nb, were compared with tracer diffusion, Auger spectra, microanalysis and boundary energies (among them Divinski and co-workers' on Ag, Bi, Ge and Ni in Cu), whose methods can differ by 0.3 eV, and by 0.9 for Fe in Cu. The change between two solutes, which was tested only in Cu and Ni, was 0.28 eV off, against 0.46 for predicting no change (in Cu alone, 0.27 against 0.34), with 17 of 18 large changes in the right direction, and our values were on average 0.2 eV too strong, and up to 0.5, or 0.7 for Co in Nb, a metal that isn't offered because one of our boundaries in it is unsound. The measured values were about 0.6 of ours, so the error grows with the strength, and none stronger than −1.1 eV was checked outside Fe. In Fe, which isn't offered, ten pairs did worse than predicting no change (0.55 against 0.35). Six more pairs, whose measurements are probably only bounds, came out 0.2 to 0.7 eV stronger than those, and nothing checks a solute in Ag, the deepest site or the added volume. The clean boundaries' energies, which the reports print, failed a check against hot metals (0.92 J/m² in Cu, against 0.63).", "properties": {"free energy of segregation to the boundaries": {"bar": "missed, with an error in a change of 0.28 eV on the fourteen pairs that we picked after seeing the measurements and before calculating, which is just at the bar and beats the 0.46 of predicting no change, and of 0.47 eV, with 12 of 18 large changes in the right direction, under the rules as first written, where predicting no change gives 0.39", "least_change_taken_as_resolved": "0.55 eV"}}, "failed": {"a clean boundary's energy": "an error in a change of 0.60 in the logarithm, against a bar of 0.30 and 0.50 for predicting no change"}}, "limits": "Three ordered boundaries stand for a polycrystal's. The sites fill independently, so solutes neither attract nor repel one another, beyond their own images 7 to 10 Å away. Whether the solute would dissolve or precipitate isn't tested. A site is set aside if the boundary rebuilds around it and stays so without the solute. In the small cell one grain can slide about 1 Å towards a solute. Such sites are kept, and their number is rough. A solute with no preference comes out near −0.05 eV, since the sites that are counted can make several monolayers. A solute with spin starts from one state in each cell, and no lower one is sought. In test cells of non-magnetic metals, of which only Cu's had a grain boundary, other starts lowered none by more than 0.13 eV, except Co in Au (0.7 eV).", "values": [{"property": "volume that one dissolved atom adds", "value": 4.213, "unit": "Å³"}, {"property": "free energy of segregation to the boundaries", "value": -0.238, "unit": "eV"}, {"property": "segregation energy at the deepest site that was calculated", "value": -0.447, "unit": "eV"}], "free_energy_of_segregation_eV_by_kelvin": {"400": -0.228, "500": -0.23, "600": -0.232, "700": -0.234, "800": -0.237, "900": -0.24}, "report": "Ni is fcc here, with a = 3.478 Å and a bulk modulus of 220 GPa, and is ferromagnetic, with 0.80 µB an atom.\nIn the grain, Rh (in place of one Ni, 12 neighbours at 2.49 Å and the next at 3.48, +0.7 µB) changes the volume by +4.21 Å³, or +40% of one Ni atom's. The learned potential PET-OMat relaxed that cell, and r²SCAN's forces on it were too small to ask for a further step.\nThe energy to move one Rh from the grain to each site, without vibrations, so that a negative one attracts it. The learned potential PET-OMat picked and first relaxed these sites, and r²SCAN in the DFT code relaxed them further wherever its forces asked for that. A site's number names a place in that clean boundary, and is the same for every solute in this metal. Its count can take in other sites that are nearly alike.\n  Σ5(210) tilt, clean 1.42 J/m² at 0 K:\n    -0.45 eV, counted as 7.4 sites/nm² (in place of one Ni, 0.0 Å from site 3, 12 neighbours at 2.56–2.61 Å and the next at 3.48, +0.8 µB)\n    -0.21 eV, counted as 14.8 sites/nm² (in place of one Ni, 0.1 Å from site 2, 11 neighbours at 2.44–2.61 Å and the next at 3.15, +0.8 µB)\n    -0.03 eV, counted as 14.8 sites/nm² (in place of one Ni, 0.0 Å from site 4, with like sites only 2.48 Å apart, 12 neighbours at 2.43–2.60 Å and the next at 3.36, +0.8 µB)\n  Σ9(221) tilt, clean 1.30 J/m² at 0 K:\n    -0.20 eV, counted as 11.0 sites/nm² (in place of one Ni, 0.1 Å from site 3, with like sites only 2.46 Å apart, 12 neighbours at 2.45–2.86 Å and the next at 3.30, +0.8 µB)\n    -0.13 eV, counted as 11.0 sites/nm² (in place of one Ni, 0.2 Å from site 2, with like sites only 2.46 Å apart, 11 neighbours at 2.34–2.77 Å and the next at 3.28, +0.8 µB)\n    -0.04 eV, counted as 11.0 sites/nm² (in place of one Ni, 0.0 Å from site 6, with like sites only 2.45 Å apart, 12 neighbours at 2.48–2.54 Å and the next at 3.41, +0.8 µB)\n  Σ5(100) twist, clean 1.24 J/m² at 0 K:\n    -0.29 eV, counted as 6.6 sites/nm² (in place of one Ni, 0.0 Å from site 2, 12 neighbours at 2.56–2.57 Å and the next at 3.43, +0.8 µB)\n    -0.12 eV, counted as 26.4 sites/nm² (in place of one Ni, 0.1 Å from site 1, with like sites only 2.27 Å apart, 11 neighbours at 2.33–2.89 Å and the next at 3.30, +0.8 µB)\n    -0.09 eV, counted as 26.4 sites/nm² (in place of one Ni, 0.1 Å from site 3, with like sites only 2.43 Å apart, 12 neighbours at 2.45–2.57 Å and the next at 3.43, +0.8 µB)\nTo the three boundaries together, at 850 K and a quarter of a monolayer, the free energy of segregation is -0.24 eV. It would be -0.26 without the vibrations and thermal expansion, which are the learned potential's, on the structures that it relaxed.", "cells": [{"cell": "clean grain", "dft_version": "0.2.0", "k_mesh": [6, 6, 6], "energy_eV": -631290.782181443, "stress_GPa": [[-0.0694, 0.0, 0.0], [0.0, -0.0694, -0.0], [0.0, -0.0, -0.0694]], "total_site_moment_bohr_magnetons": 86.29, "start_made_by": "the ideal lattice", "start_angstrom": {"symbols": ["Ni", "Ni", "Ni", "Ni", "Ni", "Ni", "Ni", "Ni", "Ni", "Ni", "Ni", "Ni", "Ni", "Ni", "Ni", "Ni", "Ni", "Ni", "Ni", "Ni", "Ni", "Ni", "Ni", "Ni", "Ni", "Ni", "Ni", "Ni", "Ni", "Ni", "Ni", "Ni", "Ni", "Ni", "Ni", "Ni", "Ni", "Ni", "Ni", "Ni", "Ni", "Ni", "Ni", "Ni", "Ni", "Ni", "Ni", "Ni", "Ni", "Ni", "Ni", "Ni", "Ni", "Ni", "Ni", "Ni", "Ni", "Ni", "Ni", "Ni", "Ni", "Ni", "Ni", "Ni", "Ni", "Ni", "Ni", "Ni", "Ni", "Ni", "Ni", "Ni", "Ni", "Ni", "Ni", "Ni", "Ni", "Ni", "Ni", "Ni", "Ni", "Ni", "Ni", "Ni", "Ni", "Ni", "Ni", "Ni", "Ni", "Ni", "Ni", "Ni", "Ni", "Ni", "Ni", "Ni", "Ni", "Ni", "Ni", "Ni", "Ni", "Ni", "Ni", "Ni", "Ni", "Ni", "Ni", "Ni"], "cell": [[10.4352, 0.0, 0.0], [0.0, 10.4352, 0.0], [0.0, 0.0, 10.4352]], "positions": [[0.0, 0.0, 0.0], [0.0, 1.7392, 1.7392], [1.7392, 0.0, 1.7392], [1.7392, 1.7392, 0.0], [0.0, 0.0, 3.4784], [0.0, 1.7392, 5.2176], [1.7392, 0.0, 5.2176], [1.7392, 1.7392, 3.4784], [0.0, 0.0, 6.9568], [0.0, 1.7392, 8.696], [1.7392, 0.0, 8.696], [1.7392, 1.7392, 6.9568], [0.0, 3.4784, 0.0], [0.0, 5.2176, 1.7392], [1.7392, 3.4784, 1.7392], [1.7392, 5.2176, 0.0], [0.0, 3.4784, 3.4784], [0.0, 5.2176, 5.2176], [1.7392, 3.4784, 5.2176], [1.7392, 5.2176, 3.4784], [0.0, 3.4784, 6.9568], [0.0, 5.2176, 8.696], [1.7392, 3.4784, 8.696], [1.7392, 5.2176, 6.9568], [0.0, 6.9568, 0.0], [0.0, 8.696, 1.7392], [1.7392, 6.9568, 1.7392], [1.7392, 8.696, 0.0], [0.0, 6.9568, 3.4784], [0.0, 8.696, 5.2176], [1.7392, 6.9568, 5.2176], [1.7392, 8.696, 3.4784], [0.0, 6.9568, 6.9568], [0.0, 8.696, 8.696], [1.7392, 6.9568, 8.696], [1.7392, 8.696, 6.9568], [3.4784, 0.0, 0.0], [3.4784, 1.7392, 1.7392], [5.2176, 0.0, 1.7392], [5.2176, 1.7392, 0.0], [3.4784, 0.0, 3.4784], [3.4784, 1.7392, 5.2176], [5.2176, 0.0, 5.2176], [5.2176, 1.7392, 3.4784], [3.4784, 0.0, 6.9568], [3.4784, 1.7392, 8.696], [5.2176, 0.0, 8.696], [5.2176, 1.7392, 6.9568], [3.4784, 3.4784, 0.0], [3.4784, 5.2176, 1.7392], [5.2176, 3.4784, 1.7392], [5.2176, 5.2176, 0.0], [3.4784, 3.4784, 3.4784], [3.4784, 5.2176, 5.2176], [5.2176, 3.4784, 5.2176], [5.2176, 5.2176, 3.4784], [3.4784, 3.4784, 6.9568], [3.4784, 5.2176, 8.696], [5.2176, 3.4784, 8.696], [5.2176, 5.2176, 6.9568], [3.4784, 6.9568, 0.0], [3.4784, 8.696, 1.7392], [5.2176, 6.9568, 1.7392], [5.2176, 8.696, 0.0], [3.4784, 6.9568, 3.4784], [3.4784, 8.696, 5.2176], [5.2176, 6.9568, 5.2176], [5.2176, 8.696, 3.4784], [3.4784, 6.9568, 6.9568], [3.4784, 8.696, 8.696], [5.2176, 6.9568, 8.696], [5.2176, 8.696, 6.9568], [6.9568, 0.0, 0.0], [6.9568, 1.7392, 1.7392], [8.696, 0.0, 1.7392], [8.696, 1.7392, 0.0], [6.9568, 0.0, 3.4784], [6.9568, 1.7392, 5.2176], [8.696, 0.0, 5.2176], [8.696, 1.7392, 3.4784], [6.9568, 0.0, 6.9568], [6.9568, 1.7392, 8.696], [8.696, 0.0, 8.696], [8.696, 1.7392, 6.9568], [6.9568, 3.4784, 0.0], [6.9568, 5.2176, 1.7392], [8.696, 3.4784, 1.7392], [8.696, 5.2176, 0.0], [6.9568, 3.4784, 3.4784], [6.9568, 5.2176, 5.2176], [8.696, 3.4784, 5.2176], [8.696, 5.2176, 3.4784], [6.9568, 3.4784, 6.9568], [6.9568, 5.2176, 8.696], [8.696, 3.4784, 8.696], [8.696, 5.2176, 6.9568], [6.9568, 6.9568, 0.0], [6.9568, 8.696, 1.7392], [8.696, 6.9568, 1.7392], [8.696, 8.696, 0.0], [6.9568, 6.9568, 3.4784], [6.9568, 8.696, 5.2176], [8.696, 6.9568, 5.2176], [8.696, 8.696, 3.4784], [6.9568, 6.9568, 6.9568], [6.9568, 8.696, 8.696], [8.696, 6.9568, 8.696], [8.696, 8.696, 6.9568]]}, "relaxed_by_dft_angstrom": {"symbols": ["Ni", "Ni", "Ni", "Ni", "Ni", "Ni", "Ni", "Ni", "Ni", "Ni", "Ni", "Ni", "Ni", "Ni", "Ni", "Ni", "Ni", "Ni", "Ni", "Ni", "Ni", "Ni", "Ni", "Ni", "Ni", "Ni", "Ni", "Ni", "Ni", "Ni", "Ni", "Ni", "Ni", "Ni", "Ni", "Ni", "Ni", "Ni", "Ni", "Ni", "Ni", "Ni", "Ni", "Ni", "Ni", "Ni", "Ni", "Ni", "Ni", "Ni", "Ni", "Ni", "Ni", "Ni", "Ni", "Ni", "Ni", "Ni", "Ni", "Ni", "Ni", "Ni", "Ni", "Ni", "Ni", "Ni", "Ni", "Ni", "Ni", "Ni", "Ni", "Ni", "Ni", "Ni", "Ni", "Ni", "Ni", "Ni", "Ni", "Ni", "Ni", "Ni", "Ni", "Ni", "Ni", "Ni", "Ni", "Ni", "Ni", "Ni", "Ni", "Ni", "Ni", "Ni", "Ni", "Ni", "Ni", "Ni", "Ni", "Ni", "Ni", "Ni", "Ni", "Ni", "Ni", "Ni", "Ni", "Ni"], "cell": [[10.4352, 0.0, 0.0], [0.0, 10.4352, 0.0], [0.0, 0.0, 10.4352]], "positions": [[-0.0, -0.0, -0.0], [-0.0, 1.7392, 1.7392], [1.7392, -0.0, 1.7392], [1.7392, 1.7392, -0.0], [-0.0, -0.0, 3.4784], [-0.0, 1.7392, 5.2176], [1.7392, -0.0, 5.2176], [1.7392, 1.7392, 3.4784], [-0.0, -0.0, 6.9568], [-0.0, 1.7392, 8.696], [1.7392, -0.0, 8.696], [1.7392, 1.7392, 6.9568], [-0.0, 3.4784, -0.0], [-0.0, 5.2176, 1.7392], [1.7392, 3.4784, 1.7392], [1.7392, 5.2176, -0.0], [-0.0, 3.4784, 3.4784], [-0.0, 5.2176, 5.2176], [1.7392, 3.4784, 5.2176], [1.7392, 5.2176, 3.4784], [-0.0, 3.4784, 6.9568], [-0.0, 5.2176, 8.696], [1.7392, 3.4784, 8.696], [1.7392, 5.2176, 6.9568], [-0.0, 6.9568, -0.0], [-0.0, 8.696, 1.7392], [1.7392, 6.9568, 1.7392], [1.7392, 8.696, -0.0], [-0.0, 6.9568, 3.4784], [-0.0, 8.696, 5.2176], [1.7392, 6.9568, 5.2176], [1.7392, 8.696, 3.4784], [-0.0, 6.9568, 6.9568], [-0.0, 8.696, 8.696], [1.7392, 6.9568, 8.696], [1.7392, 8.696, 6.9568], [3.4784, -0.0, -0.0], [3.4784, 1.7392, 1.7392], [5.2176, -0.0, 1.7392], [5.2176, 1.7392, -0.0], [3.4784, -0.0, 3.4784], [3.4784, 1.7392, 5.2176], [5.2176, -0.0, 5.2176], [5.2176, 1.7392, 3.4784], [3.4784, -0.0, 6.9568], [3.4784, 1.7392, 8.696], [5.2176, -0.0, 8.696], [5.2176, 1.7392, 6.9568], [3.4784, 3.4784, -0.0], [3.4784, 5.2176, 1.7392], [5.2176, 3.4784, 1.7392], [5.2176, 5.2176, -0.0], [3.4784, 3.4784, 3.4784], [3.4784, 5.2176, 5.2176], [5.2176, 3.4784, 5.2176], [5.2176, 5.2176, 3.4784], [3.4784, 3.4784, 6.9568], [3.4784, 5.2176, 8.696], [5.2176, 3.4784, 8.696], [5.2176, 5.2176, 6.9568], [3.4784, 6.9568, -0.0], [3.4784, 8.696, 1.7392], [5.2176, 6.9568, 1.7392], [5.2176, 8.696, -0.0], [3.4784, 6.9568, 3.4784], [3.4784, 8.696, 5.2176], [5.2176, 6.9568, 5.2176], [5.2176, 8.696, 3.4784], [3.4784, 6.9568, 6.9568], [3.4784, 8.696, 8.696], [5.2176, 6.9568, 8.696], [5.2176, 8.696, 6.9568], [6.9568, -0.0, -0.0], [6.9568, 1.7392, 1.7392], [8.696, -0.0, 1.7392], [8.696, 1.7392, -0.0], [6.9568, -0.0, 3.4784], [6.9568, 1.7392, 5.2176], [8.696, -0.0, 5.2176], [8.696, 1.7392, 3.4784], [6.9568, -0.0, 6.9568], [6.9568, 1.7392, 8.696], [8.696, -0.0, 8.696], [8.696, 1.7392, 6.9568], [6.9568, 3.4784, -0.0], [6.9568, 5.2176, 1.7392], [8.696, 3.4784, 1.7392], [8.696, 5.2176, -0.0], [6.9568, 3.4784, 3.4784], [6.9568, 5.2176, 5.2176], [8.696, 3.4784, 5.2176], [8.696, 5.2176, 3.4784], [6.9568, 3.4784, 6.9568], [6.9568, 5.2176, 8.696], [8.696, 3.4784, 8.696], [8.696, 5.2176, 6.9568], [6.9568, 6.9568, -0.0], [6.9568, 8.696, 1.7392], [8.696, 6.9568, 1.7392], [8.696, 8.696, -0.0], [6.9568, 6.9568, 3.4784], [6.9568, 8.696, 5.2176], [8.696, 6.9568, 5.2176], [8.696, 8.696, 3.4784], [6.9568, 6.9568, 6.9568], [6.9568, 8.696, 8.696], [8.696, 6.9568, 8.696], [8.696, 8.696, 6.9568]]}}, {"cell": "grain with one Rh", "site": "in place of one Ni, 12 neighbours at 2.49 Å and the next at 3.48, +0.7 µB", "energy_from_the_grain_eV": 0.0, "dft_version": "0.2.0", "k_mesh": [6, 6, 6], "energy_eV": -631860.6894996394, "stress_GPa": [[-0.8858, -0.0, -0.0], [-0.0, -0.8858, -0.0], [-0.0, -0.0, -0.8858]], "total_site_moment_bohr_magnetons": 86.4, "start_made_by": "relaxation in the learned potential PET-OMat", "start_angstrom": {"symbols": ["Rh", "Ni", "Ni", "Ni", "Ni", "Ni", "Ni", "Ni", "Ni", "Ni", "Ni", "Ni", "Ni", "Ni", "Ni", "Ni", "Ni", "Ni", "Ni", "Ni", "Ni", "Ni", "Ni", "Ni", "Ni", "Ni", "Ni", "Ni", "Ni", "Ni", "Ni", "Ni", "Ni", "Ni", "Ni", "Ni", "Ni", "Ni", "Ni", "Ni", "Ni", "Ni", "Ni", "Ni", "Ni", "Ni", "Ni", "Ni", "Ni", "Ni", "Ni", "Ni", "Ni", "Ni", "Ni", "Ni", "Ni", "Ni", "Ni", "Ni", "Ni", "Ni", "Ni", "Ni", "Ni", "Ni", "Ni", "Ni", "Ni", "Ni", "Ni", "Ni", "Ni", "Ni", "Ni", "Ni", "Ni", "Ni", "Ni", "Ni", "Ni", "Ni", "Ni", "Ni", "Ni", "Ni", "Ni", "Ni", "Ni", "Ni", "Ni", "Ni", "Ni", "Ni", "Ni", "Ni", "Ni", "Ni", "Ni", "Ni", "Ni", "Ni", "Ni", "Ni", "Ni", "Ni", "Ni", "Ni"], "cell": [[10.4352, 0.0, 0.0], [0.0, 10.4352, 0.0], [0.0, 0.0, 10.4352]], "positions": [[0.001142, 0.002503, 0.005775], [0.001142, 1.76505, 1.768322], [1.763689, 0.002503, 1.768322], [1.763689, 1.76505, 0.005775], [0.001142, 0.002503, 3.489807], [0.001142, 1.743356, 5.223375], [1.741995, 0.002503, 5.223375], [1.744105, 1.745467, 3.490278], [0.001142, 0.002503, 6.956943], [0.001142, 1.76505, 8.678428], [1.763689, 0.002503, 8.678428], [1.744105, 1.745467, 6.956472], [0.001142, 3.486535, 0.005775], [0.001142, 5.220103, 1.746628], [1.744105, 3.487007, 1.748739], [1.741995, 5.220103, 0.005775], [0.001142, 3.489046, 3.492318], [0.001142, 5.220103, 5.223375], [1.742109, 3.482824, 5.223375], [1.742109, 5.220103, 3.486095], [0.001142, 3.489046, 6.954432], [0.001142, 5.220103, 8.700122], [1.744105, 3.487007, 8.698011], [1.742109, 5.220103, 6.960655], [0.001142, 6.953671, 0.005775], [0.001142, 8.675156, 1.768322], [1.744105, 6.9532, 1.748739], [1.763689, 8.675156, 0.005775], [0.001142, 6.951161, 3.492318], [0.001142, 8.69685, 5.223375], [1.742109, 6.957383, 5.223375], [1.744105, 8.694739, 3.490278], [0.001142, 6.951161, 6.954432], [0.001142, 8.675156, 8.678428], [1.744105, 6.9532, 8.698011], [1.744105, 8.694739, 6.956472], [3.485174, 0.002503, 0.005775], [3.485645, 1.745467, 1.748739], [5.218742, 0.002503, 1.746628], [5.218742, 1.743356, 0.005775], [3.487684, 0.002503, 3.492318], [3.481462, 1.74347, 5.223375], [5.218742, 0.002503, 5.223375], [5.218742, 1.74347, 3.486095], [3.487684, 0.002503, 6.954432], [3.485645, 1.745467, 8.698011], [5.218742, 0.002503, 8.700122], [5.218742, 1.74347, 6.960655], [3.487684, 3.489046, 0.005775], [3.481462, 5.220103, 1.746742], [5.218742, 3.482824, 1.746742], [5.218742, 5.220103, 0.005775], [3.481887, 3.483249, 3.48652], [3.480711, 5.220103, 5.223375], [5.218742, 3.482072, 5.223375], [5.218742, 5.220103, 3.485344], [3.481887, 3.483249, 6.96023], [3.481462, 5.220103, 8.700008], [5.218742, 3.482824, 8.700008], [5.218742, 5.220103, 6.961406], [3.487684, 6.951161, 0.005775], [3.485645, 8.694739, 1.748739], [5.218742, 6.957383, 1.746742], [5.218742, 8.69685, 0.005775], [3.481887, 6.956958, 3.48652], [3.481462, 8.696736, 5.223375], [5.218742, 6.958134, 5.223375], [5.218742, 8.696736, 3.486095], [3.481887, 6.956958, 6.96023], [3.485645, 8.694739, 8.698011], [5.218742, 6.957383, 8.700008], [5.218742, 8.696736, 6.960655], [6.952309, 0.002503, 0.005775], [6.951838, 1.745467, 1.748739], [8.673794, 0.002503, 1.768322], [8.673794, 1.76505, 0.005775], [6.949799, 0.002503, 3.492318], [6.956021, 1.74347, 5.223375], [8.695488, 0.002503, 5.223375], [8.693378, 1.745467, 3.490278], [6.949799, 0.002503, 6.954432], [6.951838, 1.745467, 8.698011], [8.673794, 0.002503, 8.678428], [8.693378, 1.745467, 6.956472], [6.949799, 3.489046, 0.005775], [6.956021, 5.220103, 1.746742], [8.693378, 3.487007, 1.748739], [8.695488, 5.220103, 0.005775], [6.955596, 3.483249, 3.48652], [6.956773, 5.220103, 5.223375], [8.695375, 3.482824, 5.223375], [8.695375, 5.220103, 3.486095], [6.955596, 3.483249, 6.96023], [6.956021, 5.220103, 8.700008], [8.693378, 3.487007, 8.698011], [8.695375, 5.220103, 6.960655], [6.949799, 6.951161, 0.005775], [6.951838, 8.694739, 1.748739], [8.693378, 6.9532, 1.748739], [8.673794, 8.675156, 0.005775], [6.955596, 6.956958, 3.48652], [6.956021, 8.696736, 5.223375], [8.695375, 6.957383, 5.223375], [8.693378, 8.694739, 3.490278], [6.955596, 6.956958, 6.96023], [6.951838, 8.694739, 8.698011], [8.693378, 6.9532, 8.698011], [8.693378, 8.694739, 6.956472]]}, "relaxed_by_dft_angstrom": {"symbols": ["Rh", "Ni", "Ni", "Ni", "Ni", "Ni", "Ni", "Ni", "Ni", "Ni", "Ni", "Ni", "Ni", "Ni", "Ni", "Ni", "Ni", "Ni", "Ni", "Ni", "Ni", "Ni", "Ni", "Ni", "Ni", "Ni", "Ni", "Ni", "Ni", "Ni", "Ni", "Ni", "Ni", "Ni", "Ni", "Ni", "Ni", "Ni", "Ni", "Ni", "Ni", "Ni", "Ni", "Ni", "Ni", "Ni", "Ni", "Ni", "Ni", "Ni", "Ni", "Ni", "Ni", "Ni", "Ni", "Ni", "Ni", "Ni", "Ni", "Ni", "Ni", "Ni", "Ni", "Ni", "Ni", "Ni", "Ni", "Ni", "Ni", "Ni", "Ni", "Ni", "Ni", "Ni", "Ni", "Ni", "Ni", "Ni", "Ni", "Ni", "Ni", "Ni", "Ni", "Ni", "Ni", "Ni", "Ni", "Ni", "Ni", "Ni", "Ni", "Ni", "Ni", "Ni", "Ni", "Ni", "Ni", "Ni", "Ni", "Ni", "Ni", "Ni", "Ni", "Ni", "Ni", "Ni", "Ni", "Ni"], "cell": [[10.4352, 0.0, 0.0], [0.0, 10.4352, 0.0], [0.0, 0.0, 10.4352]], "positions": [[0.001142, 0.002503, 0.005775], [0.001142, 1.76505, 1.768322], [1.763689, 0.002503, 1.768322], [1.763689, 1.76505, 0.005775], [0.001142, 0.002503, 3.489807], [0.001142, 1.743356, 5.223375], [1.741995, 0.002503, 5.223375], [1.744106, 1.745467, 3.490278], [0.001142, 0.002503, 6.956943], [0.001142, 1.76505, 8.678428], [1.763689, 0.002503, 8.678428], [1.744106, 1.745467, 6.956472], [0.001142, 3.486535, 0.005775], [0.001142, 5.220103, 1.746628], [1.744106, 3.487006, 1.748739], [1.741995, 5.220103, 0.005775], [0.001142, 3.489046, 3.492318], [0.001142, 5.220103, 5.223375], [1.742109, 3.482823, 5.223375], [1.742109, 5.220103, 3.486095], [0.001142, 3.489046, 6.954432], [0.001142, 5.220103, 8.700122], [1.744106, 3.487006, 8.698011], [1.742109, 5.220103, 6.960655], [0.001142, 6.953671, 0.005775], [0.001142, 8.675156, 1.768322], [1.744106, 6.9532, 1.748739], [1.763689, 8.675156, 0.005775], [0.001142, 6.95116, 3.492318], [0.001142, 8.69685, 5.223375], [1.742109, 6.957383, 5.223375], [1.744106, 8.694739, 3.490278], [0.001142, 6.95116, 6.954432], [0.001142, 8.675156, 8.678428], [1.744106, 6.9532, 8.698011], [1.744106, 8.694739, 6.956472], [3.485174, 0.002503, 0.005775], [3.485645, 1.745467, 1.748739], [5.218742, 0.002503, 1.746628], [5.218742, 1.743356, 0.005775], [3.487684, 0.002503, 3.492318], [3.481462, 1.74347, 5.223375], [5.218742, 0.002503, 5.223375], [5.218742, 1.74347, 3.486095], [3.487684, 0.002503, 6.954432], [3.485645, 1.745467, 8.698011], [5.218742, 0.002503, 8.700122], [5.218742, 1.74347, 6.960655], [3.487684, 3.489046, 0.005775], [3.481462, 5.220103, 1.746742], [5.218742, 3.482823, 1.746742], [5.218742, 5.220103, 0.005775], [3.481887, 3.483248, 3.48652], [3.480711, 5.220103, 5.223375], [5.218742, 3.482072, 5.223375], [5.218742, 5.220103, 3.485344], [3.481887, 3.483248, 6.96023], [3.481462, 5.220103, 8.700008], [5.218742, 3.482823, 8.700008], [5.218742, 5.220103, 6.961406], [3.487684, 6.95116, 0.005775], [3.485645, 8.694739, 1.748739], [5.218742, 6.957383, 1.746742], [5.218742, 8.69685, 0.005775], [3.481887, 6.956958, 3.48652], [3.481462, 8.696736, 5.223375], [5.218742, 6.958134, 5.223375], [5.218742, 8.696736, 3.486095], [3.481887, 6.956958, 6.96023], [3.485645, 8.694739, 8.698011], [5.218742, 6.957383, 8.700008], [5.218742, 8.696736, 6.960655], [6.95231, 0.002503, 0.005775], [6.951838, 1.745467, 1.748739], [8.673795, 0.002503, 1.768322], [8.673795, 1.76505, 0.005775], [6.949799, 0.002503, 3.492318], [6.956021, 1.74347, 5.223375], [8.695489, 0.002503, 5.223375], [8.693378, 1.745467, 3.490278], [6.949799, 0.002503, 6.954432], [6.951838, 1.745467, 8.698011], [8.673795, 0.002503, 8.678428], [8.693378, 1.745467, 6.956472], [6.949799, 3.489046, 0.005775], [6.956021, 5.220103, 1.746742], [8.693378, 3.487006, 1.748739], [8.695489, 5.220103, 0.005775], [6.955596, 3.483248, 3.48652], [6.956773, 5.220103, 5.223375], [8.695375, 3.482823, 5.223375], [8.695375, 5.220103, 3.486095], [6.955596, 3.483248, 6.96023], [6.956021, 5.220103, 8.700008], [8.693378, 3.487006, 8.698011], [8.695375, 5.220103, 6.960655], [6.949799, 6.95116, 0.005775], [6.951838, 8.694739, 1.748739], [8.693378, 6.9532, 1.748739], [8.673795, 8.675156, 0.005775], [6.955596, 6.956958, 3.48652], [6.956021, 8.696736, 5.223375], [8.695375, 6.957383, 5.223375], [8.693378, 8.694739, 3.490278], [6.955596, 6.956958, 6.96023], [6.951838, 8.694739, 8.698011], [8.693378, 6.9532, 8.698011], [8.693378, 8.694739, 6.956472]]}}, {"cell": "clean Σ5(210) tilt boundary", "dft_version": "0.2.0", "k_mesh": [5, 4, 2], "energy_eV": -514375.4687607335, "stress_GPa": [[2.1371, 0.0001, -0.1348], [0.0001, 3.2277, -0.0637], [-0.1348, -0.0637, -0.5934]], "total_site_moment_bohr_magnetons": 72.12, "start_made_by": "relaxation in the learned potential PET-OMat", "start_angstrom": {"symbols": ["Ni", "Ni", "Ni", "Ni", "Ni", "Ni", "Ni", "Ni", "Ni", "Ni", "Ni", "Ni", "Ni", "Ni", "Ni", "Ni", "Ni", "Ni", "Ni", "Ni", "Ni", "Ni", "Ni", "Ni", "Ni", "Ni", "Ni", "Ni", "Ni", "Ni", "Ni", "Ni", "Ni", "Ni", "Ni", "Ni", "Ni", "Ni", "Ni", "Ni", "Ni", "Ni", "Ni", "Ni", "Ni", "Ni", "Ni", "Ni", "Ni", "Ni", "Ni", "Ni", "Ni", "Ni", "Ni", "Ni", "Ni", "Ni", "Ni", "Ni", "Ni", "Ni", "Ni", "Ni", "Ni", "Ni", "Ni", "Ni", "Ni", "Ni", "Ni", "Ni", "Ni", "Ni", "Ni", "Ni", "Ni", "Ni", "Ni", "Ni", "Ni", "Ni", "Ni", "Ni", "Ni", "Ni", "Ni", "Ni"], "cell": [[6.9568, 0.0, 0.0], [0.0, 7.777939, -0.0], [-0.028987, 1.490772, 17.769768]], "positions": [[1.725689, 1.976491, 14.00694], [3.465594, 3.524766, 14.529342], [1.725414, 5.067471, 15.390601], [1.724205, 2.766764, 16.230009], [3.46329, 4.294978, 16.908952], [6.940482, 1.99427, 17.748361], [1.750888, 2.046204, 0.839851], [3.490792, 3.594479, 1.362253], [3.485547, 1.214253, 2.464736], [1.741833, 2.018969, 4.109696], [1.741341, 7.460923, 3.548519], [6.948535, 8.245686, 12.904457], [1.735941, 1.999016, 11.820674], [3.474649, 3.552001, 11.259497], [3.475516, 1.204352, 10.425096], [1.737266, 2.798121, 9.601908], [1.737673, 8.230225, 8.861344], [3.477462, 2.002513, 8.084547], [1.73902, 3.568457, 7.284646], [1.739609, 1.229714, 6.507849], [3.479215, 2.772849, 5.767285], [3.480165, 0.477648, 4.944097], [3.464889, 5.86546, 14.00694], [5.204794, 7.413736, 14.529342], [3.464614, 8.956441, 15.390601], [3.463405, 6.655733, 16.230009], [5.20249, 8.183947, 16.908952], [1.722882, 5.88324, 17.748361], [3.490088, 5.935173, 0.839851], [5.229992, 7.483448, 1.362253], [5.224747, 5.103223, 2.464736], [3.481033, 5.907939, 4.109696], [3.480541, 3.571954, 3.548519], [1.730935, 4.356716, 12.904457], [3.475141, 5.887986, 11.820674], [5.213849, 7.44097, 11.259497], [5.214716, 5.093322, 10.425096], [3.476466, 6.68709, 9.601908], [3.476873, 4.341256, 8.861344], [5.216662, 5.891482, 8.084547], [3.47822, 7.457426, 7.284646], [3.478809, 5.118683, 6.507849], [5.218415, 6.661819, 5.767285], [5.219365, 4.366617, 4.944097], [5.204089, 1.976491, 14.00694], [6.943994, 3.524766, 14.529342], [5.203814, 5.067471, 15.390601], [5.202605, 2.766764, 16.230009], [6.94169, 4.294978, 16.908952], [3.462082, 1.99427, 17.748361], [5.229288, 2.046204, 0.839851], [6.969192, 3.594479, 1.362253], [6.963947, 1.214253, 2.464736], [5.220233, 2.018969, 4.109696], [5.219741, 7.460923, 3.548519], [3.470135, 8.245686, 12.904457], [5.214341, 1.999016, 11.820674], [6.953049, 3.552001, 11.259497], [6.953916, 1.204352, 10.425096], [5.215666, 2.798121, 9.601908], [5.216073, 8.230225, 8.861344], [6.955862, 2.002513, 8.084547], [5.21742, 3.568457, 7.284646], [5.218009, 1.229714, 6.507849], [6.957615, 2.772849, 5.767285], [6.958565, 0.477648, 4.944097], [6.943289, 5.86546, 14.00694], [1.726394, 7.413736, 14.529342], [6.943014, 8.956441, 15.390601], [6.941805, 6.655733, 16.230009], [1.72409, 8.183947, 16.908952], [5.201282, 5.88324, 17.748361], [6.968488, 5.935173, 0.839851], [1.751592, 7.483448, 1.362253], [1.746347, 5.103223, 2.464736], [6.959433, 5.907939, 4.109696], [6.958941, 3.571954, 3.548519], [5.209335, 4.356716, 12.904457], [6.953541, 5.887986, 11.820674], [1.735449, 7.44097, 11.259497], [1.736316, 5.093322, 10.425096], [6.954866, 6.68709, 9.601908], [6.955273, 4.341256, 8.861344], [1.738262, 5.891482, 8.084547], [6.95662, 7.457426, 7.284646], [6.957209, 5.118683, 6.507849], [1.740015, 6.661819, 5.767285], [1.740965, 4.366617, 4.944097]]}, "relaxed_by_dft_angstrom": {"symbols": ["Ni", "Ni", "Ni", "Ni", "Ni", "Ni", "Ni", "Ni", "Ni", "Ni", "Ni", "Ni", "Ni", "Ni", "Ni", "Ni", "Ni", "Ni", "Ni", "Ni", "Ni", "Ni", "Ni", "Ni", "Ni", "Ni", "Ni", "Ni", "Ni", "Ni", "Ni", "Ni", "Ni", "Ni", "Ni", "Ni", "Ni", "Ni", "Ni", "Ni", "Ni", "Ni", "Ni", "Ni", "Ni", "Ni", "Ni", "Ni", "Ni", "Ni", "Ni", "Ni", "Ni", "Ni", "Ni", "Ni", "Ni", "Ni", "Ni", "Ni", "Ni", "Ni", "Ni", "Ni", "Ni", "Ni", "Ni", "Ni", "Ni", "Ni", "Ni", "Ni", "Ni", "Ni", "Ni", "Ni", "Ni", "Ni", "Ni", "Ni", "Ni", "Ni", "Ni", "Ni", "Ni", "Ni", "Ni", "Ni"], "cell": [[6.9568, 0.0, 0.0], [0.0, 7.777939, 0.0], [-0.028987, 1.490772, 17.769768]], "positions": [[1.725985, 1.972552, 14.000252], [3.465675, 3.532944, 14.53777], [1.725301, 5.07047, 15.395501], [1.724402, 2.764962, 16.223142], [3.463093, 4.296779, 16.915819], [6.940594, 1.991271, 17.74346], [1.750807, 2.038026, 0.831423], [3.490496, 3.598417, 1.368941], [3.485881, 1.221099, 2.466996], [1.742325, 2.009432, 4.12137], [1.741879, 7.462393, 3.549347], [6.948201, 8.238841, 12.902197], [1.735403, 1.997546, 11.819846], [3.474157, 3.561537, 11.247823], [3.475233, 1.210341, 10.416541], [1.736974, 2.797215, 9.600503], [1.737571, 8.229402, 8.856808], [3.477402, 2.004237, 8.085435], [1.739079, 3.566733, 7.283758], [1.739711, 1.230537, 6.512385], [3.479508, 2.773755, 5.76869], [3.480449, 0.471659, 4.952652], [3.465185, 5.861522, 14.000252], [5.204875, 7.421913, 14.53777], [3.464501, 8.95944, 15.395501], [3.463602, 6.653932, 16.223142], [5.202293, 8.185749, 16.915819], [1.722994, 5.880241, 17.74346], [3.490007, 5.926995, 0.831423], [5.229696, 7.487387, 1.368941], [5.225081, 5.110068, 2.466996], [3.481525, 5.898402, 4.12137], [3.481079, 3.573424, 3.549347], [1.730601, 4.349871, 12.902197], [3.474603, 5.886515, 11.819846], [5.213357, 7.450507, 11.247823], [5.214433, 5.09931, 10.416541], [3.476174, 6.686184, 9.600503], [3.476771, 4.340433, 8.856808], [5.216602, 5.893207, 8.085435], [3.478279, 7.455702, 7.283758], [3.478911, 5.119506, 6.512385], [5.218708, 6.662724, 5.76869], [5.219649, 4.360629, 4.952652], [5.204385, 1.972552, 14.000252], [6.944075, 3.532944, 14.53777], [5.203701, 5.07047, 15.395501], [5.202802, 2.764962, 16.223142], [6.941493, 4.296779, 16.915819], [3.462194, 1.991271, 17.74346], [5.229207, 2.038026, 0.831423], [6.968896, 3.598417, 1.368941], [6.964281, 1.221099, 2.466996], [5.220725, 2.009432, 4.12137], [5.220279, 7.462393, 3.549347], [3.469801, 8.238841, 12.902197], [5.213803, 1.997546, 11.819846], [6.952557, 3.561537, 11.247823], [6.953633, 1.210341, 10.416541], [5.215374, 2.797215, 9.600503], [5.215971, 8.229402, 8.856808], [6.955802, 2.004237, 8.085435], [5.217479, 3.566733, 7.283758], [5.218111, 1.230537, 6.512385], [6.957908, 2.773755, 5.76869], [6.958849, 0.471659, 4.952652], [6.943585, 5.861522, 14.000252], [1.726475, 7.421913, 14.53777], [6.942901, 8.95944, 15.395501], [6.942002, 6.653932, 16.223142], [1.723893, 8.185749, 16.915819], [5.201394, 5.880241, 17.74346], [6.968407, 5.926995, 0.831423], [1.751296, 7.487387, 1.368941], [1.746681, 5.110068, 2.466996], [6.959925, 5.898402, 4.12137], [6.959479, 3.573424, 3.549347], [5.209001, 4.349871, 12.902197], [6.953003, 5.886515, 11.819846], [1.734957, 7.450507, 11.247823], [1.736033, 5.09931, 10.416541], [6.954574, 6.686184, 9.600503], [6.955171, 4.340433, 8.856808], [1.738202, 5.893207, 8.085435], [6.956679, 7.455702, 7.283758], [6.957311, 5.119506, 6.512385], [1.740308, 6.662724, 5.76869], [1.741249, 4.360629, 4.952652]]}}, {"cell": "Σ5(210) tilt boundary with one Rh", "site": "in place of one Ni, 0.0 Å from site 3, 12 neighbours at 2.56–2.61 Å and the next at 3.48, +0.8 µB", "energy_from_the_grain_eV": -0.447, "dft_version": "0.2.0", "k_mesh": [5, 4, 2], "energy_eV": -514945.8274379056, "stress_GPa": [[1.5041, 0.0005, -0.1387], [0.0005, 2.7143, -0.062], [-0.1387, -0.062, -1.3894]], "total_site_moment_bohr_magnetons": 72.3, "start_made_by": "relaxation in the learned potential PET-OMat", "start_angstrom": {"symbols": ["Ni", "Ni", "Ni", "Ni", "Ni", "Ni", "Ni", "Ni", "Ni", "Ni", "Ni", "Ni", "Ni", "Ni", "Ni", "Ni", "Ni", "Ni", "Ni", "Ni", "Ni", "Ni", "Ni", "Ni", "Ni", "Ni", "Ni", "Ni", "Ni", "Ni", "Ni", "Ni", "Ni", "Ni", "Ni", "Ni", "Ni", "Ni", "Ni", "Ni", "Ni", "Ni", "Ni", "Ni", "Ni", "Ni", "Ni", "Ni", "Ni", "Ni", "Ni", "Ni", "Ni", "Ni", "Ni", "Rh", "Ni", "Ni", "Ni", "Ni", "Ni", "Ni", "Ni", "Ni", "Ni", "Ni", "Ni", "Ni", "Ni", "Ni", "Ni", "Ni", "Ni", "Ni", "Ni", "Ni", "Ni", "Ni", "Ni", "Ni", "Ni", "Ni", "Ni", "Ni", "Ni", "Ni", "Ni", "Ni"], "cell": [[6.9568, 0.0, 0.0], [0.0, 7.777939, 0.0], [-0.028987, 1.490772, 17.769768]], "positions": [[1.706026, 1.990614, 14.015917], [3.466332, 3.537637, 14.545523], [1.728825, 5.078361, 15.410085], [1.726069, 2.775374, 16.238887], [3.464037, 4.305475, 16.927443], [6.941382, 2.004863, 17.762957], [1.751867, 2.049415, 0.846494], [3.490562, 3.608302, 1.377886], [3.485147, 1.226366, 2.479149], [1.741045, 2.009446, 4.124358], [1.740918, 7.460469, 3.557634], [6.949095, 8.229975, 12.908849], [1.713329, 2.004781, 11.81506], [3.474127, 3.554337, 11.253651], [3.474919, 1.208709, 10.404246], [1.737638, 2.794589, 9.596895], [1.737426, 8.226362, 8.845617], [3.47708, 2.002049, 8.079313], [1.739695, 3.563363, 7.282676], [1.739559, 1.22896, 6.509715], [3.479096, 2.772518, 5.76758], [3.479723, 0.470903, 4.95537], [3.465473, 5.871348, 14.013336], [5.231891, 7.42823, 14.584856], [3.465212, 8.969633, 15.419858], [3.464492, 6.661687, 16.243022], [5.202609, 8.195333, 16.939696], [1.725977, 5.888957, 17.758431], [3.490655, 5.938205, 0.850286], [5.229127, 7.501261, 1.381965], [5.224971, 5.112576, 2.476362], [3.481116, 5.897818, 4.125407], [3.479959, 3.572666, 3.554532], [1.727587, 4.3492, 12.908117], [3.474136, 5.880575, 11.816058], [5.236659, 7.446023, 11.216885], [5.21149, 5.095324, 10.412914], [3.475772, 6.68088, 9.593197], [3.476473, 4.335517, 8.85624], [5.213642, 5.887392, 8.08196], [3.477811, 7.452513, 7.280675], [3.478555, 5.115911, 6.511819], [5.218372, 6.65978, 5.771435], [5.219301, 4.3597, 4.955007], [5.225637, 1.991265, 14.016267], [6.944795, 3.552413, 14.56172], [5.201491, 5.078318, 15.409853], [5.202912, 2.775364, 16.239193], [6.942223, 4.305483, 16.929884], [3.462965, 2.00408, 17.76068], [5.229017, 2.04942, 0.846928], [6.969434, 3.610157, 1.37698], [6.964733, 1.224988, 2.476815], [5.220786, 2.009503, 4.123865], [5.219139, 7.460977, 3.557688], [3.468773, 8.237676, 12.909506], [5.234065, 2.003992, 11.815514], [6.952167, 3.570133, 11.236525], [6.953293, 1.211817, 10.398733], [5.213756, 2.794694, 9.597299], [5.215358, 8.226176, 8.845991], [6.955332, 2.00303, 8.078584], [5.21593, 3.563442, 7.282831], [5.217376, 1.228816, 6.509621], [6.957379, 2.772507, 5.769443], [6.958389, 0.470738, 4.9555], [6.943997, 5.86726, 14.008678], [1.700758, 7.427938, 14.585044], [6.943584, 8.974133, 15.426502], [6.942618, 6.65698, 16.247361], [1.725082, 8.195224, 16.939565], [5.199955, 5.88861, 17.758559], [6.968637, 5.938594, 0.848896], [1.752558, 7.501069, 1.381701], [1.746423, 5.113178, 2.476835], [6.959208, 5.897936, 4.125372], [6.958504, 3.572859, 3.554228], [5.21241, 4.348608, 12.908067], [6.952676, 5.881858, 11.821161], [1.711077, 7.445617, 11.215242], [1.738647, 5.094606, 10.413054], [6.953882, 6.675706, 9.588245], [6.954844, 4.335901, 8.853487], [1.740116, 5.887195, 8.081997], [6.956152, 7.45242, 7.281553], [6.956757, 5.116539, 6.512953], [1.73972, 6.659778, 5.771528], [1.740486, 4.359962, 4.955049]]}, "relaxed_by_dft_angstrom": {"symbols": ["Ni", "Ni", "Ni", "Ni", "Ni", "Ni", "Ni", "Ni", "Ni", "Ni", "Ni", "Ni", "Ni", "Ni", "Ni", "Ni", "Ni", "Ni", "Ni", "Ni", "Ni", "Ni", "Ni", "Ni", "Ni", "Ni", "Ni", "Ni", "Ni", "Ni", "Ni", "Ni", "Ni", "Ni", "Ni", "Ni", "Ni", "Ni", "Ni", "Ni", "Ni", "Ni", "Ni", "Ni", "Ni", "Ni", "Ni", "Ni", "Ni", "Ni", "Ni", "Ni", "Ni", "Ni", "Ni", "Rh", "Ni", "Ni", "Ni", "Ni", "Ni", "Ni", "Ni", "Ni", "Ni", "Ni", "Ni", "Ni", "Ni", "Ni", "Ni", "Ni", "Ni", "Ni", "Ni", "Ni", "Ni", "Ni", "Ni", "Ni", "Ni", "Ni", "Ni", "Ni", "Ni", "Ni", "Ni", "Ni"], "cell": [[6.9568, 0.0, 0.0], [0.0, 7.777939, 0.0], [-0.028987, 1.490772, 17.769768]], "positions": [[1.706026, 1.990614, 14.015917], [3.466332, 3.537637, 14.545523], [1.728825, 5.078361, 15.410085], [1.726069, 2.775374, 16.238887], [3.464037, 4.305475, 16.927443], [6.941382, 2.004863, 17.762957], [1.751867, 2.049415, 0.846494], [3.490562, 3.608302, 1.377886], [3.485147, 1.226366, 2.479149], [1.741045, 2.009446, 4.124358], [1.740918, 7.460469, 3.557634], [6.949095, 8.229975, 12.908849], [1.713329, 2.004781, 11.81506], [3.474127, 3.554337, 11.253651], [3.474919, 1.208709, 10.404246], [1.737638, 2.794589, 9.596895], [1.737426, 8.226362, 8.845617], [3.47708, 2.002049, 8.079313], [1.739695, 3.563363, 7.282676], [1.739559, 1.22896, 6.509715], [3.479096, 2.772518, 5.76758], [3.479723, 0.470903, 4.95537], [3.465473, 5.871348, 14.013336], [5.231891, 7.42823, 14.584856], [3.465212, 8.969633, 15.419858], [3.464492, 6.661687, 16.243022], [5.202609, 8.195333, 16.939696], [1.725977, 5.888957, 17.758431], [3.490655, 5.938205, 0.850286], [5.229127, 7.501261, 1.381965], [5.224971, 5.112576, 2.476362], [3.481116, 5.897818, 4.125407], [3.479959, 3.572666, 3.554532], [1.727587, 4.3492, 12.908117], [3.474136, 5.880575, 11.816058], [5.236659, 7.446023, 11.216885], [5.21149, 5.095324, 10.412914], [3.475772, 6.68088, 9.593197], [3.476473, 4.335517, 8.85624], [5.213642, 5.887392, 8.08196], [3.477811, 7.452513, 7.280675], [3.478555, 5.115911, 6.511819], [5.218372, 6.65978, 5.771435], [5.219301, 4.3597, 4.955007], [5.225637, 1.991265, 14.016267], [6.944795, 3.552413, 14.56172], [5.201491, 5.078318, 15.409853], [5.202912, 2.775364, 16.239193], [6.942223, 4.305483, 16.929884], [3.462965, 2.00408, 17.76068], [5.229017, 2.04942, 0.846928], [6.969434, 3.610157, 1.37698], [6.964733, 1.224988, 2.476815], [5.220786, 2.009503, 4.123865], [5.219139, 7.460977, 3.557688], [3.468773, 8.237676, 12.909506], [5.234065, 2.003992, 11.815514], [6.952167, 3.570133, 11.236525], [6.953293, 1.211817, 10.398733], [5.213756, 2.794694, 9.597299], [5.215358, 8.226176, 8.845991], [6.955332, 2.00303, 8.078584], [5.21593, 3.563442, 7.282831], [5.217376, 1.228816, 6.509621], [6.957379, 2.772507, 5.769443], [6.958389, 0.470738, 4.9555], [6.943997, 5.86726, 14.008678], [1.700758, 7.427938, 14.585044], [6.943584, 8.974133, 15.426502], [6.942618, 6.65698, 16.247361], [1.725082, 8.195224, 16.939565], [5.199955, 5.88861, 17.758559], [6.968637, 5.938594, 0.848896], [1.752558, 7.501069, 1.381701], [1.746423, 5.113178, 2.476835], [6.959208, 5.897936, 4.125372], [6.958504, 3.572859, 3.554228], [5.21241, 4.348608, 12.908067], [6.952676, 5.881858, 11.821161], [1.711077, 7.445617, 11.215242], [1.738647, 5.094606, 10.413054], [6.953882, 6.675706, 9.588245], [6.954844, 4.335901, 8.853487], [1.740116, 5.887195, 8.081997], [6.956152, 7.45242, 7.281553], [6.956757, 5.116539, 6.512953], [1.73972, 6.659778, 5.771528], [1.740486, 4.359962, 4.955049]]}}, {"cell": "Σ5(210) tilt boundary with one Rh", "site": "in place of one Ni, 0.1 Å from site 2, 11 neighbours at 2.44–2.61 Å and the next at 3.15, +0.8 µB", "energy_from_the_grain_eV": -0.208, "dft_version": "0.2.0", "k_mesh": [5, 4, 2], "energy_eV": -514945.5928264376, "stress_GPa": [[1.2886, -0.0007, -0.1391], [-0.0007, 2.3363, -0.2543], [-0.1391, -0.2543, -0.9752]], "total_site_moment_bohr_magnetons": 72.34, "start_made_by": "relaxation in the learned potential PET-OMat", "start_angstrom": {"symbols": ["Ni", "Ni", "Ni", "Ni", "Ni", "Ni", "Ni", "Ni", "Ni", "Ni", "Ni", "Ni", "Ni", "Ni", "Ni", "Ni", "Ni", "Ni", "Ni", "Ni", "Ni", "Ni", "Ni", "Ni", "Ni", "Ni", "Ni", "Ni", "Ni", "Ni", "Ni", "Rh", "Ni", "Ni", "Ni", "Ni", "Ni", "Ni", "Ni", "Ni", "Ni", "Ni", "Ni", "Ni", "Ni", "Ni", "Ni", "Ni", "Ni", "Ni", "Ni", "Ni", "Ni", "Ni", "Ni", "Ni", "Ni", "Ni", "Ni", "Ni", "Ni", "Ni", "Ni", "Ni", "Ni", "Ni", "Ni", "Ni", "Ni", "Ni", "Ni", "Ni", "Ni", "Ni", "Ni", "Ni", "Ni", "Ni", "Ni", "Ni", "Ni", "Ni", "Ni", "Ni", "Ni", "Ni", "Ni", "Ni"], "cell": [[6.9568, 0.0, 0.0], [0.0, 7.777939, 0.0], [-0.028987, 1.490772, 17.769768]], "positions": [[1.72525, 1.949084, 14.007837], [3.46546, 3.512072, 14.533487], [1.726234, 5.048127, 15.39697], [1.726952, 2.741633, 16.224059], [3.463249, 4.272269, 16.913001], [6.940745, 1.97266, 17.743419], [1.761013, 2.011226, 0.823137], [3.490431, 3.571352, 1.369368], [3.485708, 1.196235, 2.472683], [1.731792, 2.031368, 4.145247], [1.675337, 7.526735, 3.553905], [6.948213, 8.23819, 12.910788], [1.734337, 2.016147, 11.830323], [3.474587, 3.578558, 11.256769], [3.475445, 1.228715, 10.431489], [1.737808, 2.819034, 9.61259], [1.739919, 8.250971, 8.874175], [3.477551, 2.027354, 8.105393], [1.741449, 3.592037, 7.298818], [1.74593, 1.255299, 6.536732], [3.479668, 2.798369, 5.792048], [3.480586, 0.511277, 4.958839], [3.464387, 5.843037, 14.008268], [5.205038, 7.400923, 14.538397], [3.464526, 8.936754, 15.399485], [3.463658, 6.633898, 16.232422], [5.198976, 8.162774, 16.919611], [1.724776, 5.854222, 17.740522], [3.489337, 5.902543, 0.871083], [5.239411, 7.460664, 1.375084], [5.282394, 5.073924, 2.441012], [3.481029, 5.937613, 4.008093], [3.480156, 3.534034, 3.549279], [1.730649, 4.350777, 12.907169], [3.474955, 5.903412, 11.829953], [5.213799, 7.466884, 11.257419], [5.213501, 5.119085, 10.423865], [3.476116, 6.70611, 9.611641], [3.476912, 4.365125, 8.863097], [5.214497, 5.917825, 8.092659], [3.47827, 7.479718, 7.295325], [3.479016, 5.151311, 6.501149], [5.22754, 6.692778, 5.778221], [5.229379, 4.363494, 4.965786], [5.204529, 1.949704, 14.007764], [6.944326, 3.510912, 14.533554], [5.202438, 5.048189, 15.396356], [5.200373, 2.741603, 16.224094], [6.941313, 4.272114, 16.909079], [3.462227, 1.960116, 17.748854], [5.218505, 2.011001, 0.823147], [6.968131, 3.558375, 1.358278], [6.963881, 1.259361, 2.46078], [5.230548, 2.031644, 4.144444], [5.285885, 7.526587, 3.553952], [3.469641, 8.238939, 12.910793], [5.215066, 2.01541, 11.830167], [6.952527, 3.579372, 11.254254], [6.954097, 1.22864, 10.428539], [5.214718, 2.818971, 9.612582], [5.213951, 8.250854, 8.874156], [6.955895, 2.026833, 8.101143], [5.215284, 3.592211, 7.29879], [5.211912, 1.255255, 6.536848], [6.957576, 2.79926, 5.792141], [6.958503, 0.50731, 4.999284], [6.943554, 5.838735, 14.005019], [1.726076, 7.401056, 14.539261], [6.942659, 8.938232, 15.402547], [6.942068, 6.631397, 16.219271], [1.727359, 8.162761, 16.919924], [5.199647, 5.854489, 17.740378], [6.968413, 5.900873, 0.804911], [1.740965, 7.460873, 1.375457], [1.688889, 5.071983, 2.441195], [6.959937, 5.907348, 4.139802], [6.959346, 3.579122, 3.554548], [5.208858, 4.350989, 12.907383], [6.952866, 5.903044, 11.827625], [1.734877, 7.466928, 11.258024], [1.737699, 5.119038, 10.424242], [6.954857, 6.705536, 9.611179], [6.955371, 4.362585, 8.869134], [1.740563, 5.917635, 8.09256], [6.956826, 7.480595, 7.307144], [6.95731, 5.143186, 6.528221], [1.731582, 6.69268, 5.777953], [1.731188, 4.36299, 4.966482]]}, "relaxed_by_dft_angstrom": {"symbols": ["Ni", "Ni", "Ni", "Ni", "Ni", "Ni", "Ni", "Ni", "Ni", "Ni", "Ni", "Ni", "Ni", "Ni", "Ni", "Ni", "Ni", "Ni", "Ni", "Ni", "Ni", "Ni", "Ni", "Ni", "Ni", "Ni", "Ni", "Ni", "Ni", "Ni", "Ni", "Rh", "Ni", "Ni", "Ni", "Ni", "Ni", "Ni", "Ni", "Ni", "Ni", "Ni", "Ni", "Ni", "Ni", "Ni", "Ni", "Ni", "Ni", "Ni", "Ni", "Ni", "Ni", "Ni", "Ni", "Ni", "Ni", "Ni", "Ni", "Ni", "Ni", "Ni", "Ni", "Ni", "Ni", "Ni", "Ni", "Ni", "Ni", "Ni", "Ni", "Ni", "Ni", "Ni", "Ni", "Ni", "Ni", "Ni", "Ni", "Ni", "Ni", "Ni", "Ni", "Ni", "Ni", "Ni", "Ni", "Ni"], "cell": [[6.9568, 0.0, 0.0], [0.0, 7.777939, 0.0], [-0.028987, 1.490772, 17.769768]], "positions": [[1.725413, 1.953626, 14.008333], [3.465523, 3.514742, 14.53414], [1.725712, 5.04941, 15.396582], [1.725652, 2.741478, 16.225929], [3.462771, 4.272464, 16.913725], [6.940479, 1.969707, 17.746092], [1.757976, 2.012409, 0.823409], [3.490368, 3.568048, 1.371101], [3.486012, 1.198969, 2.466966], [1.729669, 2.032802, 4.139519], [1.680088, 7.528049, 3.555323], [6.948061, 8.238572, 12.910037], [1.734551, 2.012952, 11.830328], [3.474174, 3.575244, 11.259464], [3.475328, 1.226294, 10.431716], [1.738709, 2.818559, 9.612854], [1.739225, 8.250974, 8.874009], [3.477475, 2.027768, 8.104637], [1.741284, 3.591652, 7.299417], [1.746099, 1.255399, 6.534836], [3.479476, 2.798229, 5.791047], [3.480554, 0.517684, 4.958859], [3.465097, 5.845555, 14.008922], [5.204899, 7.403557, 14.537876], [3.464254, 8.937896, 15.398046], [3.46316, 6.632738, 16.233144], [5.19785, 8.162905, 16.918478], [1.723687, 5.855175, 17.74242], [3.489691, 5.902515, 0.864142], [5.236155, 7.459236, 1.376122], [5.279893, 5.07053, 2.431953], [3.482101, 5.940373, 4.01486], [3.480981, 3.529548, 3.549312], [1.730986, 4.35149, 12.907204], [3.474646, 5.901682, 11.829794], [5.213912, 7.463384, 11.258281], [5.2132, 5.116522, 10.425355], [3.476277, 6.705147, 9.611428], [3.476867, 4.365104, 8.863811], [5.214261, 5.916484, 8.093642], [3.478374, 7.480856, 7.29574], [3.479151, 5.151331, 6.499208], [5.231605, 6.695248, 5.781383], [5.231905, 4.361374, 4.968312], [5.204679, 1.953517, 14.008374], [6.9439, 3.513717, 14.533265], [5.20288, 5.049386, 15.396609], [5.201002, 2.741437, 16.225917], [6.941306, 4.271191, 16.908935], [3.461798, 1.962751, 17.748286], [5.221372, 2.012388, 0.822935], [6.968087, 3.558267, 1.359035], [6.963706, 1.25413, 2.460109], [5.233214, 2.032917, 4.139363], [5.28261, 7.528392, 3.555206], [3.469648, 8.239378, 12.909503], [5.214883, 2.013053, 11.830373], [6.952642, 3.575584, 11.256297], [6.953676, 1.226861, 10.429226], [5.213779, 2.818579, 9.612869], [5.214441, 8.250993, 8.873997], [6.955881, 2.027182, 8.101812], [5.21543, 3.591583, 7.299367], [5.211919, 1.255476, 6.534766], [6.958031, 2.795854, 5.79145], [6.958992, 0.504829, 4.995093], [6.9434, 5.842785, 14.006285], [1.726105, 7.403547, 14.537777], [6.942746, 8.93855, 15.401654], [6.941804, 6.632176, 16.222172], [1.727809, 8.162871, 16.918668], [5.20002, 5.855276, 17.742034], [6.96809, 5.901711, 0.810247], [1.744398, 7.459006, 1.376585], [1.691448, 5.069454, 2.432151], [6.959845, 5.909833, 4.137716], [6.959855, 3.588708, 3.556585], [5.208364, 4.351468, 12.907199], [6.953158, 5.901026, 11.828173], [1.734476, 7.463394, 11.25817], [1.737429, 5.116527, 10.425278], [6.954613, 6.704287, 9.610931], [6.955236, 4.361508, 8.870982], [1.740739, 5.916522, 8.093591], [6.956804, 7.482005, 7.308057], [6.957387, 5.141941, 6.527469], [1.727903, 6.69503, 5.781159], [1.72917, 4.361585, 4.968445]]}}, {"cell": "Σ5(210) tilt boundary with one Rh", "site": "in place of one Ni, 0.0 Å from site 4, with like sites only 2.48 Å apart, 12 neighbours at 2.43–2.60 Å and the next at 3.36, +0.8 µB", "energy_from_the_grain_eV": -0.033, "dft_version": "0.2.0", "k_mesh": [5, 4, 2], "energy_eV": -514945.4133458402, "stress_GPa": [[1.1667, -0.0005, -0.1329], [-0.0005, 2.3697, -0.078], [-0.1329, -0.078, -1.3876]], "total_site_moment_bohr_magnetons": 72.22, "start_made_by": "relaxation in the learned potential PET-OMat", "start_angstrom": {"symbols": ["Ni", "Ni", "Rh", "Ni", "Ni", "Ni", "Ni", "Ni", "Ni", "Ni", "Ni", "Ni", "Ni", "Ni", "Ni", "Ni", "Ni", "Ni", "Ni", "Ni", "Ni", "Ni", "Ni", "Ni", "Ni", "Ni", "Ni", "Ni", "Ni", "Ni", "Ni", "Ni", "Ni", "Ni", "Ni", "Ni", "Ni", "Ni", "Ni", "Ni", "Ni", "Ni", "Ni", "Ni", "Ni", "Ni", "Ni", "Ni", "Ni", "Ni", "Ni", "Ni", "Ni", "Ni", "Ni", "Ni", "Ni", "Ni", "Ni", "Ni", "Ni", "Ni", "Ni", "Ni", "Ni", "Ni", "Ni", "Ni", "Ni", "Ni", "Ni", "Ni", "Ni", "Ni", "Ni", "Ni", "Ni", "Ni", "Ni", "Ni", "Ni", "Ni", "Ni", "Ni", "Ni", "Ni", "Ni", "Ni"], "cell": [[6.9568, 0.0, 0.0], [0.0, 7.777939, 0.0], [-0.028987, 1.490772, 17.769768]], "positions": [[1.725528, 2.014796, 14.004776], [3.501148, 3.537773, 14.524676], [1.724423, 5.083622, 15.367061], [1.724507, 2.753919, 16.254689], [3.485713, 4.292148, 16.948514], [6.940018, 1.995107, 17.764442], [1.750631, 2.042106, 0.861134], [3.492361, 3.603368, 1.38834], [3.482369, 1.218621, 2.485494], [1.741795, 2.009207, 4.132117], [1.741377, 7.461365, 3.558587], [6.944631, 8.249086, 12.900107], [1.735522, 1.988633, 11.822807], [3.472414, 3.55422, 11.241346], [3.475737, 1.204587, 10.416998], [1.737001, 2.790249, 9.602241], [1.737595, 8.225733, 8.857883], [3.477606, 1.999542, 8.089281], [1.738901, 3.562707, 7.288944], [1.739521, 1.228365, 6.518188], [3.479404, 2.771212, 5.777445], [3.479346, 0.471447, 4.96097], [3.530997, 5.907693, 13.970663], [5.204501, 7.463079, 14.577963], [3.457772, 8.976705, 15.40682], [3.480426, 6.674717, 16.238105], [5.202402, 8.20423, 16.941056], [1.723124, 5.887944, 17.772947], [3.490907, 5.932292, 0.848786], [5.229501, 7.491306, 1.388166], [5.224684, 5.112299, 2.484749], [3.481233, 5.898517, 4.131205], [3.479431, 3.573067, 3.563734], [1.731453, 4.358744, 12.875512], [3.471721, 5.877017, 11.798214], [5.213805, 7.444569, 11.248488], [5.21469, 5.094098, 10.406025], [3.475992, 6.684107, 9.595089], [3.477047, 4.335541, 8.854849], [5.216671, 5.8902, 8.085053], [3.478261, 7.453567, 7.285953], [3.478766, 5.11714, 6.516745], [5.218477, 6.660707, 5.776001], [5.219253, 4.359645, 4.961804], [5.204388, 1.967182, 13.997435], [6.908777, 3.537844, 14.52459], [5.204031, 5.080829, 15.416928], [5.203226, 2.764377, 16.230958], [6.91932, 4.291829, 16.949214], [3.463492, 1.995572, 17.764335], [5.229416, 2.038531, 0.863715], [6.96674, 3.603676, 1.388681], [6.967349, 1.217874, 2.48553], [5.22039, 2.00981, 4.12928], [5.219233, 7.462621, 3.564047], [3.473836, 8.248352, 12.900064], [5.213535, 1.993812, 11.817639], [6.954812, 3.554135, 11.241497], [6.953712, 1.204651, 10.417032], [5.215304, 2.791693, 9.601214], [5.216074, 8.225643, 8.858386], [6.955468, 1.999614, 8.089409], [5.217363, 3.563074, 7.28781], [5.217948, 1.228171, 6.517111], [6.957516, 2.771097, 5.777529], [6.959374, 0.471307, 4.960734], [6.876545, 5.908932, 13.970078], [1.726851, 7.458476, 14.513745], [6.949697, 8.976409, 15.406951], [6.925794, 6.674641, 16.238184], [1.724295, 8.183877, 16.926313], [5.201717, 5.890533, 17.766277], [6.967619, 5.932478, 0.849082], [1.75145, 7.488436, 1.379636], [1.746509, 5.113334, 2.486141], [6.959377, 5.898769, 4.130922], [6.959416, 3.573274, 3.56405], [5.208877, 4.344583, 12.881244], [6.955968, 5.876662, 11.798503], [1.735069, 7.446523, 11.247872], [1.736379, 5.094784, 10.402728], [6.954837, 6.68403, 9.595252], [6.955012, 4.335517, 8.854945], [1.738129, 5.89059, 8.083141], [6.95654, 7.453657, 7.285973], [6.9571, 5.117172, 6.516567], [1.740103, 6.66152, 5.773986], [1.740966, 4.359476, 4.963149]]}, "relaxed_by_dft_angstrom": {"symbols": ["Ni", "Ni", "Rh", "Ni", "Ni", "Ni", "Ni", "Ni", "Ni", "Ni", "Ni", "Ni", "Ni", "Ni", "Ni", "Ni", "Ni", "Ni", "Ni", "Ni", "Ni", "Ni", "Ni", "Ni", "Ni", "Ni", "Ni", "Ni", "Ni", "Ni", "Ni", "Ni", "Ni", "Ni", "Ni", "Ni", "Ni", "Ni", "Ni", "Ni", "Ni", "Ni", "Ni", "Ni", "Ni", "Ni", "Ni", "Ni", "Ni", "Ni", "Ni", "Ni", "Ni", "Ni", "Ni", "Ni", "Ni", "Ni", "Ni", "Ni", "Ni", "Ni", "Ni", "Ni", "Ni", "Ni", "Ni", "Ni", "Ni", "Ni", "Ni", "Ni", "Ni", "Ni", "Ni", "Ni", "Ni", "Ni", "Ni", "Ni", "Ni", "Ni", "Ni", "Ni", "Ni", "Ni", "Ni", "Ni"], "cell": [[6.9568, 0.0, 0.0], [0.0, 7.777939, 0.0], [-0.028987, 1.490772, 17.769768]], "positions": [[1.725905, 2.016543, 14.003128], [3.5055, 3.533401, 14.51995], [1.725013, 5.082396, 15.366613], [1.724057, 2.751229, 16.25372], [3.486321, 4.291754, 16.950113], [6.939918, 1.995843, 17.763458], [1.750617, 2.040007, 0.862133], [3.492143, 3.602745, 1.387947], [3.483394, 1.217084, 2.484493], [1.74227, 2.010633, 4.129683], [1.7418, 7.462194, 3.559825], [6.945455, 8.249491, 12.900636], [1.735465, 1.988799, 11.82159], [3.472676, 3.553727, 11.241988], [3.475882, 1.203696, 10.417751], [1.736963, 2.790008, 9.601164], [1.737577, 8.225951, 8.858325], [3.477483, 1.999709, 8.088785], [1.739062, 3.56308, 7.288604], [1.739676, 1.228298, 6.517031], [3.479785, 2.771564, 5.776837], [3.479853, 0.472453, 4.960186], [3.532155, 5.9101, 13.972808], [5.20437, 7.458196, 14.573188], [3.456724, 8.975692, 15.405389], [3.482598, 6.678877, 16.241784], [5.202165, 8.207288, 16.939229], [1.722815, 5.888836, 17.776013], [3.491379, 5.932327, 0.850123], [5.229587, 7.490647, 1.387435], [5.224958, 5.111219, 2.484253], [3.481635, 5.899896, 4.130309], [3.480108, 3.573751, 3.563552], [1.73164, 4.359946, 12.869884], [3.473181, 5.877575, 11.800803], [5.213522, 7.444646, 11.248993], [5.214643, 5.092608, 10.407969], [3.475342, 6.682906, 9.595992], [3.476984, 4.335595, 8.855636], [5.216624, 5.890176, 8.085728], [3.47822, 7.453683, 7.286123], [3.47894, 5.117042, 6.516272], [5.21865, 6.660927, 5.7766], [5.219563, 4.360927, 4.960626], [5.204248, 1.965212, 13.998214], [6.903988, 3.533153, 14.520155], [5.20353, 5.081584, 15.41606], [5.202689, 2.768045, 16.231081], [6.917997, 4.291837, 16.95012], [3.462529, 1.995848, 17.763463], [5.229063, 2.036654, 0.866664], [6.966939, 3.602764, 1.387937], [6.966546, 1.217297, 2.484485], [5.220635, 2.010607, 4.127905], [5.220257, 7.462351, 3.5644], [3.472788, 8.248805, 12.900613], [5.213799, 1.995987, 11.817706], [6.954293, 3.553818, 11.242373], [6.953088, 1.203775, 10.417746], [5.21547, 2.790794, 9.600399], [5.216008, 8.225041, 8.85893], [6.955718, 1.999695, 8.088742], [5.217447, 3.563385, 7.287927], [5.218073, 1.228091, 6.516926], [6.957503, 2.771578, 5.776855], [6.959307, 0.472483, 4.96021], [6.875779, 5.910691, 13.972619], [1.72666, 7.459382, 14.510068], [6.950402, 8.975423, 15.405266], [6.922712, 6.678758, 16.241857], [1.723788, 8.185106, 16.92574], [5.201219, 5.888157, 17.764924], [6.96678, 5.932278, 0.850075], [1.751116, 7.485765, 1.380773], [1.746456, 5.112969, 2.487965], [6.959692, 5.899874, 4.130362], [6.960277, 3.573769, 3.563566], [5.208644, 4.347902, 12.885977], [6.954881, 5.877647, 11.801256], [1.735056, 7.445589, 11.250143], [1.73606, 5.092815, 10.405628], [6.955563, 6.682875, 9.596111], [6.95503, 4.335576, 8.855649], [1.738222, 5.890751, 8.083648], [6.956698, 7.45365, 7.286147], [6.957215, 5.11704, 6.516288], [1.740268, 6.661666, 5.773669], [1.741165, 4.360416, 4.962532]]}}, {"cell": "clean Σ9(221) tilt boundary", "dft_version": "0.2.0", "k_mesh": [5, 5, 2], "energy_eV": -561138.5082560682, "stress_GPa": [[1.4584, -0.0, 0.0], [-0.0, -0.1694, -0.0], [0.0, -0.0, -0.5328]], "total_site_moment_bohr_magnetons": 76.3, "start_made_by": "relaxation in the learned potential PET-OMat", "start_angstrom": {"symbols": ["Ni", "Ni", "Ni", "Ni", "Ni", "Ni", "Ni", "Ni", "Ni", "Ni", "Ni", "Ni", "Ni", "Ni", "Ni", "Ni", "Ni", "Ni", "Ni", "Ni", "Ni", "Ni", "Ni", "Ni", "Ni", "Ni", "Ni", "Ni", "Ni", "Ni", "Ni", "Ni", "Ni", "Ni", "Ni", "Ni", "Ni", "Ni", "Ni", "Ni", "Ni", "Ni", "Ni", "Ni", "Ni", "Ni", "Ni", "Ni", "Ni", "Ni", "Ni", "Ni", "Ni", "Ni", "Ni", "Ni", "Ni", "Ni", "Ni", "Ni", "Ni", "Ni", "Ni", "Ni", "Ni", "Ni", "Ni", "Ni", "Ni", "Ni", "Ni", "Ni", "Ni", "Ni", "Ni", "Ni", "Ni", "Ni", "Ni", "Ni", "Ni", "Ni", "Ni", "Ni", "Ni", "Ni", "Ni", "Ni", "Ni", "Ni", "Ni", "Ni", "Ni", "Ni", "Ni", "Ni"], "cell": [[7.378801, -0.0, -0.0], [0.0, 7.378801, -0.0], [0.0, 0.0, 19.057389]], "positions": [[3.07473, 4.954453, 14.376013], [4.304531, 1.265053, 15.427289], [3.07473, 3.251976, 15.909833], [4.304531, 5.379614, 16.408877], [3.07473, 7.372618, 17.054974], [4.304531, 2.057032, 17.678856], [3.07473, 4.133414, 18.191449], [4.304531, 6.157367, 18.790021], [0.61513, 0.814702, 0.331964], [1.84493, 2.904012, 0.885254], [0.61513, 4.940148, 1.484586], [1.84493, 6.964101, 2.083158], [0.61513, 1.661682, 2.595752], [1.84493, 3.724896, 3.219634], [0.61513, 5.717901, 3.86573], [1.84493, 0.466738, 4.364774], [1.84493, 6.941376, 13.893469], [3.07473, 1.690213, 13.394425], [1.84493, 3.683218, 12.748328], [3.07473, 5.746432, 12.124446], [1.84493, 0.444014, 11.611853], [3.07473, 2.467966, 11.013281], [1.84493, 4.504102, 10.413949], [3.07473, 6.593412, 9.860659], [1.84493, 1.250748, 9.261327], [3.07473, 3.2747, 8.662755], [1.84493, 5.351082, 8.150161], [3.07473, 0.035496, 7.526279], [1.84493, 2.0285, 6.880183], [3.07473, 4.156139, 6.381139], [1.84493, 6.143061, 5.898594], [3.07473, 2.453661, 4.847318], [5.534331, 4.954453, 14.376013], [6.764131, 1.265053, 15.427289], [5.534331, 3.251976, 15.909833], [6.764131, 5.379614, 16.408877], [5.534331, 7.372618, 17.054974], [6.764131, 2.057032, 17.678856], [5.534331, 4.133414, 18.191449], [6.764131, 6.157367, 18.790021], [3.07473, 0.814702, 0.331964], [4.304531, 2.904012, 0.885254], [3.07473, 4.940148, 1.484586], [4.304531, 6.964101, 2.083158], [3.07473, 1.661682, 2.595752], [4.304531, 3.724896, 3.219634], [3.07473, 5.717901, 3.86573], [4.304531, 0.466738, 4.364774], [4.304531, 6.941376, 13.893469], [5.534331, 1.690213, 13.394425], [4.304531, 3.683218, 12.748328], [5.534331, 5.746432, 12.124446], [4.304531, 0.444014, 11.611853], [5.534331, 2.467966, 11.013281], [4.304531, 4.504102, 10.413949], [5.534331, 6.593412, 9.860659], [4.304531, 1.250748, 9.261327], [5.534331, 3.2747, 8.662755], [4.304531, 5.351082, 8.150161], [5.534331, 0.035496, 7.526279], [4.304531, 2.0285, 6.880183], [5.534331, 4.156139, 6.381139], [4.304531, 6.143061, 5.898594], [5.534331, 2.453661, 4.847318], [0.61513, 4.954453, 14.376013], [1.84493, 1.265053, 15.427289], [0.61513, 3.251976, 15.909833], [1.84493, 5.379614, 16.408877], [0.61513, 7.372618, 17.054974], [1.84493, 2.057032, 17.678856], [0.61513, 4.133414, 18.191449], [1.84493, 6.157367, 18.790021], [5.534331, 0.814702, 0.331964], [6.764131, 2.904012, 0.885254], [5.534331, 4.940148, 1.484586], [6.764131, 6.964101, 2.083158], [5.534331, 1.661682, 2.595752], [6.764131, 3.724896, 3.219634], [5.534331, 5.717901, 3.86573], [6.764131, 0.466738, 4.364774], [6.764131, 6.941376, 13.893469], [0.61513, 1.690213, 13.394425], [6.764131, 3.683218, 12.748328], [0.61513, 5.746432, 12.124446], [6.764131, 0.444014, 11.611853], [0.61513, 2.467966, 11.013281], [6.764131, 4.504102, 10.413949], [0.61513, 6.593412, 9.860659], [6.764131, 1.250748, 9.261327], [0.61513, 3.2747, 8.662755], [6.764131, 5.351082, 8.150161], [0.61513, 0.035496, 7.526279], [6.764131, 2.0285, 6.880183], [0.61513, 4.156139, 6.381139], [6.764131, 6.143061, 5.898594], [0.61513, 2.453661, 4.847318]]}, "relaxed_by_dft_angstrom": {"symbols": ["Ni", "Ni", "Ni", "Ni", "Ni", "Ni", "Ni", "Ni", "Ni", "Ni", "Ni", "Ni", "Ni", "Ni", "Ni", "Ni", "Ni", "Ni", "Ni", "Ni", "Ni", "Ni", "Ni", "Ni", "Ni", "Ni", "Ni", "Ni", "Ni", "Ni", "Ni", "Ni", "Ni", "Ni", "Ni", "Ni", "Ni", "Ni", "Ni", "Ni", "Ni", "Ni", "Ni", "Ni", "Ni", "Ni", "Ni", "Ni", "Ni", "Ni", "Ni", "Ni", "Ni", "Ni", "Ni", "Ni", "Ni", "Ni", "Ni", "Ni", "Ni", "Ni", "Ni", "Ni", "Ni", "Ni", "Ni", "Ni", "Ni", "Ni", "Ni", "Ni", "Ni", "Ni", "Ni", "Ni", "Ni", "Ni", "Ni", "Ni", "Ni", "Ni", "Ni", "Ni", "Ni", "Ni", "Ni", "Ni", "Ni", "Ni", "Ni", "Ni", "Ni", "Ni", "Ni", "Ni"], "cell": [[7.378801, 0.0, 0.0], [0.0, 7.378801, 0.0], [0.0, 0.0, 19.057389]], "positions": [[3.07473, 4.957067, 14.374823], [4.304531, 1.267666, 15.428479], [3.07473, 3.258985, 15.918489], [4.304531, 5.375549, 16.419784], [3.07473, 7.376169, 17.06123], [4.304531, 2.056796, 17.678115], [3.07473, 4.130511, 18.196071], [4.304531, 6.160526, 18.795124], [0.61513, 0.817953, 0.330651], [1.84493, 2.90076, 0.886568], [0.61513, 4.936989, 1.479484], [1.84493, 6.967003, 2.078536], [0.61513, 1.661918, 2.596492], [1.84493, 3.721346, 3.213377], [0.61513, 5.721965, 3.854824], [1.84493, 0.459728, 4.356119], [1.84493, 6.948386, 13.884813], [3.07473, 1.686149, 13.383518], [1.84493, 3.686769, 12.742072], [3.07473, 5.746197, 12.125187], [1.84493, 0.441111, 11.607231], [3.07473, 2.471125, 11.008178], [1.84493, 4.507354, 10.415262], [3.07473, 6.590161, 9.859345], [1.84493, 1.247589, 9.266429], [3.07473, 3.277603, 8.667377], [1.84493, 5.351318, 8.149421], [3.07473, 0.031945, 7.532536], [1.84493, 2.032565, 6.891089], [3.07473, 4.149129, 6.389794], [1.84493, 6.140448, 5.899784], [3.07473, 2.451047, 4.846129], [5.534331, 4.957067, 14.374823], [6.764131, 1.267666, 15.428479], [5.534331, 3.258985, 15.918489], [6.764131, 5.375549, 16.419784], [5.534331, 7.376169, 17.06123], [6.764131, 2.056796, 17.678115], [5.534331, 4.130511, 18.196071], [6.764131, 6.160526, 18.795124], [3.07473, 0.817953, 0.330651], [4.304531, 2.90076, 0.886568], [3.07473, 4.936989, 1.479484], [4.304531, 6.967003, 2.078536], [3.07473, 1.661918, 2.596492], [4.304531, 3.721346, 3.213377], [3.07473, 5.721965, 3.854824], [4.304531, 0.459728, 4.356119], [4.304531, 6.948386, 13.884813], [5.534331, 1.686149, 13.383518], [4.304531, 3.686769, 12.742072], [5.534331, 5.746197, 12.125187], [4.304531, 0.441111, 11.607231], [5.534331, 2.471125, 11.008178], [4.304531, 4.507354, 10.415262], [5.534331, 6.590161, 9.859345], [4.304531, 1.247589, 9.266429], [5.534331, 3.277603, 8.667377], [4.304531, 5.351318, 8.149421], [5.534331, 0.031945, 7.532536], [4.304531, 2.032565, 6.891089], [5.534331, 4.149129, 6.389794], [4.304531, 6.140448, 5.899784], [5.534331, 2.451047, 4.846129], [0.61513, 4.957067, 14.374823], [1.84493, 1.267666, 15.428479], [0.61513, 3.258985, 15.918489], [1.84493, 5.375549, 16.419784], [0.61513, 7.376169, 17.06123], [1.84493, 2.056796, 17.678115], [0.61513, 4.130511, 18.196071], [1.84493, 6.160526, 18.795124], [5.534331, 0.817953, 0.330651], [6.764131, 2.90076, 0.886568], [5.534331, 4.936989, 1.479484], [6.764131, 6.967003, 2.078536], [5.534331, 1.661918, 2.596492], [6.764131, 3.721346, 3.213377], [5.534331, 5.721965, 3.854824], [6.764131, 0.459728, 4.356119], [6.764131, 6.948386, 13.884813], [0.61513, 1.686149, 13.383518], [6.764131, 3.686769, 12.742072], [0.61513, 5.746197, 12.125187], [6.764131, 0.441111, 11.607231], [0.61513, 2.471125, 11.008178], [6.764131, 4.507354, 10.415262], [0.61513, 6.590161, 9.859345], [6.764131, 1.247589, 9.266429], [0.61513, 3.277603, 8.667377], [6.764131, 5.351318, 8.149421], [0.61513, 0.031945, 7.532536], [6.764131, 2.032565, 6.891089], [0.61513, 4.149129, 6.389794], [6.764131, 6.140448, 5.899784], [0.61513, 2.451047, 4.846129]]}}, {"cell": "Σ9(221) tilt boundary with one Rh", "site": "in place of one Ni, 0.1 Å from site 3, with like sites only 2.46 Å apart, 12 neighbours at 2.45–2.86 Å and the next at 3.30, +0.8 µB", "energy_from_the_grain_eV": -0.198, "dft_version": "0.2.0", "k_mesh": [5, 5, 2], "energy_eV": -561708.6158707167, "stress_GPa": [[0.6184, -0.0, -0.0], [-0.0, -0.6915, 0.2796], [-0.0, 0.2796, -1.3906]], "total_site_moment_bohr_magnetons": 76.5, "start_made_by": "relaxation in the learned potential PET-OMat", "start_angstrom": {"symbols": ["Ni", "Ni", "Ni", "Ni", "Ni", "Ni", "Ni", "Ni", "Ni", "Ni", "Ni", "Ni", "Ni", "Ni", "Ni", "Ni", "Ni", "Ni", "Ni", "Ni", "Ni", "Ni", "Ni", "Ni", "Ni", "Ni", "Ni", "Ni", "Rh", "Ni", "Ni", "Ni", "Ni", "Ni", "Ni", "Ni", "Ni", "Ni", "Ni", "Ni", "Ni", "Ni", "Ni", "Ni", "Ni", "Ni", "Ni", "Ni", "Ni", "Ni", "Ni", "Ni", "Ni", "Ni", "Ni", "Ni", "Ni", "Ni", "Ni", "Ni", "Ni", "Ni", "Ni", "Ni", "Ni", "Ni", "Ni", "Ni", "Ni", "Ni", "Ni", "Ni", "Ni", "Ni", "Ni", "Ni", "Ni", "Ni", "Ni", "Ni", "Ni", "Ni", "Ni", "Ni", "Ni", "Ni", "Ni", "Ni", "Ni", "Ni", "Ni", "Ni", "Ni", "Ni", "Ni", "Ni"], "cell": [[7.378801, 0.0, 0.0], [0.0, 7.378801, 0.0], [0.0, 0.0, 19.057389]], "positions": [[3.076655, 4.946314, 14.38124], [4.305587, 1.284701, 15.429271], [3.075731, 3.269625, 15.931233], [4.305575, 5.395521, 16.416028], [3.075623, 7.394847, 17.057829], [4.305484, 2.072319, 17.681144], [3.07572, 4.152553, 18.193587], [4.304714, 6.185305, 18.787317], [0.616827, 0.836711, 0.330494], [1.845874, 2.924853, 0.879906], [0.616375, 4.968629, 1.468506], [1.845874, 6.991716, 2.085744], [0.616123, 1.684788, 2.587624], [1.845874, 3.756425, 3.188572], [0.617359, 5.751007, 3.859841], [1.845874, 0.503147, 4.378193], [1.845874, 6.937583, 13.915002], [3.075614, 1.670087, 13.387556], [1.845874, 3.67042, 12.756648], [3.075688, 5.729709, 12.143614], [1.845874, 0.418706, 11.631315], [3.076264, 2.451845, 11.023419], [1.845874, 4.484162, 10.432811], [3.077305, 6.563142, 9.885563], [1.845874, 1.216313, 9.303201], [3.080542, 3.256742, 8.678226], [1.845874, 5.327506, 8.169237], [3.096971, -0.021779, 7.578766], [1.845874, 1.972095, 6.847724], [3.085854, 4.170694, 6.399178], [1.845874, 6.157818, 5.910658], [3.103489, 2.506411, 4.804324], [5.535275, 4.9484, 14.380259], [6.764963, 1.284701, 15.429271], [5.535275, 3.2701, 15.929867], [6.764975, 5.395521, 16.416028], [5.535275, 7.394989, 17.057612], [6.765065, 2.072319, 17.681144], [5.535275, 4.152188, 18.192246], [6.765835, 6.185305, 18.787317], [3.074922, 0.836711, 0.330494], [4.305622, 2.924655, 0.880517], [3.075373, 4.968629, 1.468506], [4.304872, 6.991455, 2.078922], [3.075626, 1.684788, 2.587624], [4.310947, 3.762171, 3.185246], [3.07439, 5.751007, 3.859841], [4.307206, 0.482551, 4.358971], [4.305098, 6.940586, 13.907253], [5.535275, 1.669865, 13.38599], [4.305796, 3.670969, 12.754495], [5.535275, 5.734239, 12.14364], [4.30554, 0.422084, 11.622221], [5.535275, 2.452203, 11.021752], [4.307536, 4.48606, 10.432854], [5.535275, 6.567599, 9.878995], [4.307229, 1.227573, 9.286094], [5.535275, 3.247441, 8.67847], [4.312157, 5.323752, 8.169324], [5.535275, 0.010389, 7.561415], [4.328078, 2.00981, 6.875649], [5.535275, 4.148716, 6.406475], [4.314746, 6.153858, 5.906796], [5.535275, 2.491782, 4.825361], [0.615094, 4.946314, 14.38124], [1.845874, 1.285801, 15.430265], [0.616018, 3.269625, 15.931233], [1.845874, 5.395838, 16.415791], [0.616126, 7.394847, 17.057829], [1.845874, 2.072541, 17.681379], [0.616029, 4.152553, 18.193587], [1.845874, 6.184135, 18.788726], [5.535275, 0.837668, 0.330645], [6.764927, 2.924655, 0.880517], [5.535275, 4.9713, 1.460127], [6.765678, 6.991455, 2.078922], [5.535275, 1.686421, 2.592054], [6.759603, 3.762171, 3.185246], [5.535275, 5.751793, 3.851474], [6.763344, 0.482551, 4.358971], [6.765452, 6.940586, 13.907253], [0.616134, 1.670087, 13.387556], [6.764754, 3.670969, 12.754495], [0.616061, 5.729709, 12.143614], [6.76501, 0.422084, 11.622221], [0.615485, 2.451845, 11.023419], [6.763014, 4.48606, 10.432854], [0.614444, 6.563142, 9.885563], [6.763321, 1.227573, 9.286094], [0.611207, 3.256742, 8.678226], [6.758393, 5.323752, 8.169324], [0.594778, -0.021779, 7.578766], [6.742471, 2.00981, 6.875649], [0.605895, 4.170694, 6.399178], [6.755804, 6.153858, 5.906796], [0.58826, 2.506411, 4.804324]]}, "relaxed_by_dft_angstrom": {"symbols": ["Ni", "Ni", "Ni", "Ni", "Ni", "Ni", "Ni", "Ni", "Ni", "Ni", "Ni", "Ni", "Ni", "Ni", "Ni", "Ni", "Ni", "Ni", "Ni", "Ni", "Ni", "Ni", "Ni", "Ni", "Ni", "Ni", "Ni", "Ni", "Rh", "Ni", "Ni", "Ni", "Ni", "Ni", "Ni", "Ni", "Ni", "Ni", "Ni", "Ni", "Ni", "Ni", "Ni", "Ni", "Ni", "Ni", "Ni", "Ni", "Ni", "Ni", "Ni", "Ni", "Ni", "Ni", "Ni", "Ni", "Ni", "Ni", "Ni", "Ni", "Ni", "Ni", "Ni", "Ni", "Ni", "Ni", "Ni", "Ni", "Ni", "Ni", "Ni", "Ni", "Ni", "Ni", "Ni", "Ni", "Ni", "Ni", "Ni", "Ni", "Ni", "Ni", "Ni", "Ni", "Ni", "Ni", "Ni", "Ni", "Ni", "Ni", "Ni", "Ni", "Ni", "Ni", "Ni", "Ni"], "cell": [[7.378801, 0.0, 0.0], [0.0, 7.378801, 0.0], [0.0, 0.0, 19.057389]], "positions": [[3.076721, 4.947578, 14.382134], [4.305603, 1.284116, 15.429251], [3.076373, 3.270245, 15.930003], [4.305755, 5.396243, 16.415435], [3.07523, 7.395621, 17.058082], [4.30562, 2.073337, 17.680883], [3.075767, 4.153199, 18.193102], [4.304914, 6.185068, 18.78789], [0.616825, 0.837069, 0.328798], [1.845874, 2.925832, 0.878965], [0.616246, 4.967838, 1.470473], [1.845874, 6.991254, 2.082781], [0.614641, 1.686775, 2.584078], [1.845874, 3.756365, 3.18964], [0.619174, 5.751356, 3.861092], [1.845874, 0.506453, 4.371403], [1.845874, 6.937437, 13.91478], [3.075951, 1.669699, 13.387577], [1.845874, 3.670851, 12.758877], [3.07548, 5.7292, 12.143408], [1.845874, 0.417748, 11.633253], [3.076513, 2.451982, 11.025055], [1.845874, 4.482508, 10.433304], [3.077067, 6.562249, 9.885972], [1.845874, 1.216326, 9.308279], [3.076264, 3.255203, 8.676657], [1.845874, 5.327498, 8.168205], [3.102234, -0.025193, 7.584637], [1.845874, 1.952873, 6.833072], [3.087723, 4.174564, 6.396326], [1.845874, 6.166028, 5.913145], [3.101754, 2.506269, 4.803549], [5.535275, 4.947808, 14.380588], [6.764946, 1.284116, 15.429251], [5.535275, 3.26967, 15.928612], [6.764794, 5.396243, 16.415435], [5.535275, 7.395689, 17.057998], [6.76493, 2.073337, 17.680883], [5.535275, 4.152807, 18.192187], [6.765636, 6.185068, 18.78789], [3.074924, 0.837069, 0.328798], [4.305706, 2.925834, 0.880264], [3.075503, 4.967838, 1.470473], [4.30443, 6.991409, 2.079131], [3.077108, 1.686775, 2.584078], [4.312398, 3.761615, 3.187631], [3.072575, 5.751356, 3.861092], [4.306309, 0.482933, 4.356485], [4.305618, 6.939381, 13.906567], [5.535275, 1.67015, 13.386549], [4.305374, 3.671699, 12.755474], [5.535275, 5.733194, 12.14321], [4.305123, 0.421936, 11.622991], [5.535275, 2.452181, 11.022581], [4.306952, 4.484679, 10.433017], [5.535275, 6.567033, 9.879354], [4.308294, 1.227855, 9.286504], [5.535275, 3.247511, 8.678764], [4.31247, 5.320145, 8.170052], [5.535275, 0.010684, 7.561945], [4.331256, 2.014769, 6.879526], [5.535275, 4.150246, 6.402748], [4.313884, 6.156163, 5.90718], [5.535275, 2.485614, 4.828052], [0.615028, 4.947578, 14.382134], [1.845874, 1.286786, 15.430011], [0.615376, 3.270245, 15.930003], [1.845874, 5.396078, 16.416091], [0.616519, 7.395621, 17.058082], [1.845874, 2.073891, 17.680885], [0.615981, 4.153199, 18.193102], [1.845874, 6.183669, 18.788378], [5.535275, 0.83777, 0.329744], [6.764844, 2.925834, 0.880264], [5.535275, 4.970965, 1.461558], [6.76612, 6.991409, 2.079131], [5.535275, 1.686722, 2.591359], [6.758152, 3.761615, 3.187631], [5.535275, 5.752229, 3.852995], [6.764241, 0.482933, 4.356485], [6.764932, 6.939381, 13.906567], [0.615797, 1.669699, 13.387577], [6.765176, 3.671699, 12.755474], [0.616269, 5.7292, 12.143408], [6.765427, 0.421936, 11.622991], [0.615236, 2.451982, 11.025055], [6.763598, 4.484679, 10.433017], [0.614682, 6.562249, 9.885972], [6.762256, 1.227855, 9.286504], [0.615485, 3.255203, 8.676657], [6.758079, 5.320145, 8.170052], [0.589514, -0.025193, 7.584637], [6.739294, 2.014769, 6.879526], [0.604026, 4.174564, 6.396326], [6.756666, 6.156163, 5.90718], [0.589995, 2.506269, 4.803549]]}}, {"cell": "Σ9(221) tilt boundary with one Rh", "site": "in place of one Ni, 0.2 Å from site 2, with like sites only 2.46 Å apart, 11 neighbours at 2.34–2.77 Å and the next at 3.28, +0.8 µB", "energy_from_the_grain_eV": -0.126, "dft_version": "0.2.0", "k_mesh": [5, 5, 2], "energy_eV": -561708.5490082203, "stress_GPa": [[0.6911, -0.0, -0.0], [-0.0, -0.9117, 0.1643], [-0.0, 0.1643, -1.0801]], "total_site_moment_bohr_magnetons": 76.52, "start_made_by": "relaxation in the learned potential PET-OMat", "start_angstrom": {"symbols": ["Ni", "Ni", "Ni", "Ni", "Ni", "Ni", "Ni", "Ni", "Ni", "Ni", "Ni", "Ni", "Ni", "Ni", "Ni", "Ni", "Ni", "Ni", "Ni", "Ni", "Ni", "Ni", "Ni", "Ni", "Ni", "Ni", "Ni", "Ni", "Ni", "Ni", "Ni", "Ni", "Ni", "Ni", "Ni", "Ni", "Ni", "Ni", "Ni", "Ni", "Ni", "Ni", "Ni", "Ni", "Ni", "Ni", "Ni", "Ni", "Ni", "Ni", "Ni", "Ni", "Ni", "Ni", "Ni", "Ni", "Ni", "Ni", "Ni", "Ni", "Ni", "Ni", "Ni", "Ni", "Ni", "Ni", "Rh", "Ni", "Ni", "Ni", "Ni", "Ni", "Ni", "Ni", "Ni", "Ni", "Ni", "Ni", "Ni", "Ni", "Ni", "Ni", "Ni", "Ni", "Ni", "Ni", "Ni", "Ni", "Ni", "Ni", "Ni", "Ni", "Ni", "Ni", "Ni", "Ni"], "cell": [[7.378801, 0.0, 0.0], [0.0, 7.378801, 0.0], [0.0, 0.0, 19.057389]], "positions": [[3.074678, 4.989502, 14.389335], [4.305475, 1.21773, 15.455287], [3.10385, 3.235074, 15.903266], [4.305475, 5.361536, 16.44211], [3.085176, 7.353343, 17.113499], [4.305475, 2.049576, 17.69429], [3.077708, 4.117322, 18.204994], [4.305475, 6.13921, 18.830533], [0.616074, 0.810822, 0.342404], [1.845554, 2.892122, 0.891586], [0.616074, 4.921564, 1.496808], [1.845012, 6.955889, 2.092502], [0.616074, 1.655955, 2.603623], [1.84535, 3.710324, 3.225871], [0.616074, 5.711089, 3.871482], [1.845498, 0.456637, 4.358122], [1.859713, 6.980328, 13.806511], [3.082432, 1.720927, 13.400903], [1.840695, 3.716566, 12.76261], [3.077784, 5.758578, 12.112013], [1.845805, 0.476759, 11.590129], [3.075139, 2.501864, 11.019301], [1.84738, 4.524622, 10.410823], [3.076496, 6.610854, 9.855703], [1.846037, 1.273775, 9.268789], [3.076167, 3.297464, 8.668166], [1.846377, 5.367231, 8.147298], [3.075675, 0.05206, 7.536877], [1.845893, 2.052395, 6.901009], [3.076201, 4.161265, 6.383942], [1.846105, 6.154439, 5.909078], [3.075417, 2.443202, 4.858249], [5.536272, 4.989502, 14.389335], [6.726057, 1.159749, 15.445812], [5.5071, 3.235074, 15.903266], [6.757024, 5.374111, 16.441958], [5.525774, 7.353343, 17.113499], [6.758746, 2.04774, 17.676841], [5.533241, 4.117322, 18.204994], [6.765328, 6.139504, 18.823346], [3.075189, 0.808657, 0.35029], [4.305475, 2.892548, 0.899498], [3.074937, 4.921827, 1.500489], [4.305475, 6.954331, 2.098655], [3.075168, 1.655998, 2.606329], [4.305475, 3.711136, 3.229245], [3.075187, 5.711026, 3.872648], [4.305475, 0.457268, 4.360426], [4.305475, 6.965615, 13.858349], [5.528517, 1.720927, 13.400903], [4.305475, 3.718321, 12.751279], [5.533165, 5.758578, 12.112013], [4.305475, 0.468549, 11.607464], [5.53581, 2.501864, 11.019301], [4.305475, 4.525614, 10.411021], [5.534454, 6.610854, 9.855703], [4.305475, 1.271991, 9.275166], [5.534783, 3.297464, 8.668166], [4.305475, 5.367407, 8.149098], [5.535274, 0.05206, 7.536877], [4.305475, 2.050724, 6.902334], [5.534748, 4.161265, 6.383942], [4.305475, 6.154935, 5.91053], [5.535532, 2.443202, 4.858249], [0.616074, 5.081459, 14.355603], [1.884893, 1.159749, 15.445812], [0.616074, 3.212526, 15.771213], [1.853925, 5.374111, 16.441958], [0.616074, 7.353251, 17.101179], [1.852204, 2.04774, 17.676841], [0.616074, 4.115055, 18.189031], [1.845621, 6.139504, 18.823346], [5.53576, 0.808657, 0.35029], [6.765395, 2.892122, 0.891586], [5.536012, 4.921827, 1.500489], [6.765937, 6.955889, 2.092502], [5.535781, 1.655998, 2.606329], [6.765599, 3.710324, 3.225871], [5.535762, 5.711026, 3.872648], [6.765451, 0.456637, 4.358122], [6.751236, 6.980328, 13.806511], [0.616074, 1.713455, 13.418365], [6.770254, 3.716566, 12.76261], [0.616074, 5.768756, 12.088947], [6.765144, 0.476759, 11.590129], [0.616074, 2.501565, 11.019702], [6.763569, 4.524622, 10.410823], [0.616074, 6.613256, 9.845614], [6.764913, 1.273775, 9.268789], [0.616074, 3.298786, 8.669347], [6.764572, 5.367231, 8.147298], [0.616074, 0.053305, 7.531897], [6.765057, 2.052395, 6.901009], [0.616074, 4.160887, 6.383761], [6.764845, 6.154439, 5.909078], [0.616074, 2.442999, 4.85693]]}, "relaxed_by_dft_angstrom": {"symbols": ["Ni", "Ni", "Ni", "Ni", "Ni", "Ni", "Ni", "Ni", "Ni", "Ni", "Ni", "Ni", "Ni", "Ni", "Ni", "Ni", "Ni", "Ni", "Ni", "Ni", "Ni", "Ni", "Ni", "Ni", "Ni", "Ni", "Ni", "Ni", "Ni", "Ni", "Ni", "Ni", "Ni", "Ni", "Ni", "Ni", "Ni", "Ni", "Ni", "Ni", "Ni", "Ni", "Ni", "Ni", "Ni", "Ni", "Ni", "Ni", "Ni", "Ni", "Ni", "Ni", "Ni", "Ni", "Ni", "Ni", "Ni", "Ni", "Ni", "Ni", "Ni", "Ni", "Ni", "Ni", "Ni", "Ni", "Rh", "Ni", "Ni", "Ni", "Ni", "Ni", "Ni", "Ni", "Ni", "Ni", "Ni", "Ni", "Ni", "Ni", "Ni", "Ni", "Ni", "Ni", "Ni", "Ni", "Ni", "Ni", "Ni", "Ni", "Ni", "Ni", "Ni", "Ni", "Ni", "Ni"], "cell": [[7.378801, 0.0, 0.0], [0.0, 7.378801, 0.0], [0.0, 0.0, 19.057389]], "positions": [[3.075189, 4.980857, 14.388574], [4.305475, 1.223037, 15.452728], [3.108326, 3.235603, 15.916622], [4.305475, 5.363906, 16.44161], [3.084853, 7.356745, 17.110598], [4.305475, 2.046887, 17.698199], [3.078217, 4.12066, 18.20649], [4.305475, 6.142137, 18.828601], [0.616074, 0.809364, 0.341708], [1.844272, 2.893106, 0.890567], [0.616074, 4.922549, 1.496821], [1.844562, 6.956393, 2.092314], [0.616074, 1.654943, 2.603184], [1.84588, 3.709948, 3.224808], [0.616074, 5.709396, 3.871537], [1.845079, 0.457646, 4.360346], [1.857132, 6.974989, 13.817671], [3.082695, 1.717615, 13.39725], [1.838374, 3.713891, 12.759946], [3.078172, 5.759095, 12.115581], [1.846864, 0.473769, 11.593825], [3.074151, 2.499424, 11.017949], [1.847122, 4.524703, 10.412093], [3.076441, 6.612118, 9.857059], [1.846385, 1.272949, 9.267324], [3.076153, 3.297605, 8.668069], [1.846566, 5.36852, 8.148835], [3.075645, 0.052451, 7.536333], [1.846149, 2.054049, 6.899769], [3.07599, 4.162898, 6.385293], [1.846149, 6.154501, 5.908503], [3.075331, 2.444743, 4.857874], [5.53576, 4.980857, 14.388574], [6.718056, 1.161131, 15.444133], [5.502623, 3.235603, 15.916622], [6.754991, 5.381437, 16.43809], [5.526096, 7.356745, 17.110598], [6.759956, 2.048552, 17.678493], [5.532732, 4.12066, 18.20649], [6.765402, 6.140771, 18.819547], [3.074267, 0.807813, 0.350145], [4.305475, 2.892812, 0.899618], [3.074643, 4.923549, 1.49974], [4.305475, 6.955103, 2.099132], [3.074808, 1.65506, 2.605893], [4.305475, 3.71086, 3.228428], [3.075296, 5.711472, 3.872116], [4.305475, 0.458831, 4.361665], [4.305475, 6.962404, 13.866057], [5.528255, 1.717615, 13.39725], [4.305475, 3.715424, 12.748087], [5.532777, 5.759095, 12.115581], [4.305475, 0.467668, 11.607654], [5.536798, 2.499424, 11.017949], [4.305475, 4.526062, 10.411772], [5.534509, 6.612118, 9.857059], [4.305475, 1.271865, 9.273019], [5.534796, 3.297605, 8.668069], [4.305475, 5.368796, 8.150378], [5.535304, 0.052451, 7.536333], [4.305475, 2.052037, 6.901521], [5.53496, 4.162898, 6.385293], [4.305475, 6.155302, 5.9097], [5.535619, 2.444743, 4.857874], [0.616074, 5.074773, 14.3509], [1.892894, 1.161131, 15.444133], [0.616074, 3.203227, 15.756676], [1.855958, 5.381437, 16.43809], [0.616074, 7.353428, 17.095475], [1.850994, 2.048552, 17.678493], [0.616074, 4.120714, 18.184687], [1.845548, 6.140771, 18.819547], [5.536682, 0.807813, 0.350145], [6.766677, 2.893106, 0.890567], [5.536307, 4.923549, 1.49974], [6.766387, 6.956393, 2.092314], [5.536141, 1.65506, 2.605893], [6.765069, 3.709948, 3.224808], [5.535653, 5.711472, 3.872116], [6.76587, 0.457646, 4.360346], [6.753817, 6.974989, 13.817671], [0.616074, 1.710255, 13.419933], [6.772576, 3.713891, 12.759946], [0.616074, 5.771479, 12.088967], [6.764086, 0.473769, 11.593825], [0.616074, 2.49673, 11.018229], [6.763828, 4.524703, 10.412093], [0.616074, 6.615588, 9.846493], [6.764565, 1.272949, 9.267324], [0.616074, 3.298206, 8.668862], [6.764383, 5.36852, 8.148835], [0.616074, 0.053913, 7.531128], [6.764801, 2.054049, 6.899769], [0.616074, 4.162582, 6.385288], [6.7648, 6.154501, 5.908503], [0.616074, 2.445132, 4.85601]]}}, {"cell": "Σ9(221) tilt boundary with one Rh", "site": "in place of one Ni, 0.0 Å from site 6, with like sites only 2.45 Å apart, 12 neighbours at 2.48–2.54 Å and the next at 3.41, +0.8 µB", "energy_from_the_grain_eV": -0.039, "dft_version": "0.2.0", "k_mesh": [5, 5, 2], "energy_eV": -561708.4605313477, "stress_GPa": [[0.5625, -0.0, -0.0], [-0.0, -0.9324, 0.1206], [-0.0, 0.1206, -1.1836]], "total_site_moment_bohr_magnetons": 76.48, "start_made_by": "relaxation in the learned potential PET-OMat", "start_angstrom": {"symbols": ["Ni", "Ni", "Ni", "Ni", "Ni", "Ni", "Ni", "Ni", "Ni", "Ni", "Ni", "Ni", "Ni", "Ni", "Ni", "Ni", "Ni", "Ni", "Ni", "Ni", "Ni", "Ni", "Ni", "Ni", "Ni", "Ni", "Ni", "Ni", "Ni", "Ni", "Ni", "Ni", "Ni", "Ni", "Ni", "Ni", "Ni", "Ni", "Ni", "Ni", "Ni", "Ni", "Ni", "Ni", "Ni", "Ni", "Ni", "Ni", "Ni", "Ni", "Ni", "Ni", "Rh", "Ni", "Ni", "Ni", "Ni", "Ni", "Ni", "Ni", "Ni", "Ni", "Ni", "Ni", "Ni", "Ni", "Ni", "Ni", "Ni", "Ni", "Ni", "Ni", "Ni", "Ni", "Ni", "Ni", "Ni", "Ni", "Ni", "Ni", "Ni", "Ni", "Ni", "Ni", "Ni", "Ni", "Ni", "Ni", "Ni", "Ni", "Ni", "Ni", "Ni", "Ni", "Ni", "Ni"], "cell": [[7.378801, 0.0, 0.0], [0.0, 7.378801, 0.0], [0.0, 0.0, 19.057389]], "positions": [[3.068704, 4.934628, 14.381634], [4.305475, 1.268382, 15.460242], [3.073012, 3.250822, 15.933125], [4.305475, 5.372334, 16.420219], [3.076139, 7.368662, 17.076602], [4.305475, 2.055461, 17.695834], [3.075852, 4.129431, 18.203677], [4.305475, 6.155506, 18.804836], [0.616074, 0.814656, 0.340304], [1.845786, 2.900419, 0.893062], [0.616074, 4.934387, 1.48689], [1.845914, 6.964538, 2.084834], [0.616074, 1.66194, 2.599138], [1.845522, 3.720801, 3.218741], [0.616074, 5.720387, 3.859499], [1.846216, 0.460883, 4.354479], [1.846306, 6.947534, 13.895049], [3.062105, 1.727357, 13.435115], [1.835757, 3.691714, 12.738364], [3.062608, 5.730649, 12.136441], [1.823868, 0.457618, 11.615409], [3.059163, 2.508987, 10.997342], [1.839825, 4.52789, 10.405526], [3.06416, 6.59532, 9.846914], [1.843923, 1.26343, 9.259758], [3.074445, 3.295373, 8.65887], [1.842078, 5.360846, 8.137727], [3.074573, 0.04501, 7.526272], [1.845951, 2.045382, 6.890623], [3.07597, 4.158755, 6.380199], [1.845823, 6.149704, 5.898863], [3.074256, 2.450634, 4.846889], [5.542245, 4.934628, 14.381634], [6.769956, 1.253079, 15.452346], [5.537938, 3.250822, 15.933125], [6.765593, 5.372771, 16.426147], [5.534811, 7.368662, 17.076602], [6.766043, 2.053741, 17.690624], [5.535097, 4.129431, 18.203677], [6.76464, 6.155105, 18.806586], [3.075343, 0.814721, 0.340059], [4.305475, 2.901043, 0.895075], [3.075823, 4.934936, 1.487684], [4.305475, 6.965171, 2.084791], [3.075562, 1.662249, 2.59977], [4.305475, 3.720766, 3.219361], [3.075796, 5.720588, 3.859683], [4.305475, 0.462792, 4.355778], [4.305475, 6.924517, 13.961703], [5.548844, 1.727357, 13.435115], [4.305475, 3.693612, 12.735739], [5.548341, 5.730649, 12.136441], [4.305475, 0.458854, 11.648916], [5.551786, 2.508987, 10.997342], [4.305475, 4.524948, 10.407395], [5.546789, 6.59532, 9.846914], [4.305475, 1.269207, 9.247667], [5.536504, 3.295373, 8.65887], [4.305475, 5.36524, 8.141193], [5.536377, 0.04501, 7.526272], [4.305475, 2.046896, 6.884838], [5.534979, 4.158755, 6.380199], [4.305475, 6.150082, 5.898468], [5.536694, 2.450634, 4.846889], [0.616074, 4.955561, 14.378373], [1.840994, 1.253079, 15.452346], [0.616074, 3.254696, 15.922234], [1.845357, 5.372771, 16.426147], [0.616074, 7.367051, 17.081258], [1.844906, 2.053741, 17.690624], [0.616074, 4.128328, 18.201231], [1.846309, 6.155105, 18.806586], [5.535607, 0.814721, 0.340059], [6.765163, 2.900419, 0.893062], [5.535127, 4.934936, 1.487684], [6.765035, 6.964538, 2.084834], [5.535388, 1.662249, 2.59977], [6.765428, 3.720801, 3.218741], [5.535154, 5.720588, 3.859683], [6.764733, 0.460883, 4.354479], [6.764643, 6.947534, 13.895049], [0.616074, 1.6908, 13.404862], [6.775193, 3.691714, 12.738364], [0.616074, 5.754671, 12.126089], [6.787081, 0.457618, 11.615409], [0.616074, 2.487849, 11.001041], [6.771124, 4.52789, 10.405526], [0.616074, 6.609077, 9.852209], [6.767026, 1.26343, 9.259758], [0.616074, 3.293602, 8.660033], [6.768871, 5.360846, 8.137727], [0.616074, 0.045676, 7.526263], [6.764998, 2.045382, 6.890623], [0.616074, 4.156249, 6.372716], [6.765126, 6.149704, 5.898863], [0.616074, 2.446646, 4.846738]]}, "relaxed_by_dft_angstrom": {"symbols": ["Ni", "Ni", "Ni", "Ni", "Ni", "Ni", "Ni", "Ni", "Ni", "Ni", "Ni", "Ni", "Ni", "Ni", "Ni", "Ni", "Ni", "Ni", "Ni", "Ni", "Ni", "Ni", "Ni", "Ni", "Ni", "Ni", "Ni", "Ni", "Ni", "Ni", "Ni", "Ni", "Ni", "Ni", "Ni", "Ni", "Ni", "Ni", "Ni", "Ni", "Ni", "Ni", "Ni", "Ni", "Ni", "Ni", "Ni", "Ni", "Ni", "Ni", "Ni", "Ni", "Rh", "Ni", "Ni", "Ni", "Ni", "Ni", "Ni", "Ni", "Ni", "Ni", "Ni", "Ni", "Ni", "Ni", "Ni", "Ni", "Ni", "Ni", "Ni", "Ni", "Ni", "Ni", "Ni", "Ni", "Ni", "Ni", "Ni", "Ni", "Ni", "Ni", "Ni", "Ni", "Ni", "Ni", "Ni", "Ni", "Ni", "Ni", "Ni", "Ni", "Ni", "Ni", "Ni", "Ni"], "cell": [[7.378801, 0.0, 0.0], [0.0, 7.378801, 0.0], [0.0, 0.0, 19.057389]], "positions": [[3.068889, 4.938981, 14.383246], [4.305475, 1.267242, 15.457482], [3.072372, 3.24948, 15.929438], [4.305475, 5.370761, 16.42177], [3.07631, 7.368589, 17.075285], [4.305475, 2.055495, 17.694702], [3.07554, 4.128633, 18.202621], [4.305475, 6.155069, 18.804054], [0.616074, 0.813786, 0.339512], [1.846103, 2.89997, 0.893068], [0.616074, 4.934577, 1.486838], [1.846049, 6.96472, 2.085013], [0.616074, 1.661453, 2.599102], [1.845835, 3.720898, 3.218256], [0.616074, 5.720556, 3.858847], [1.845933, 0.462284, 4.356518], [1.844632, 6.947535, 13.897848], [3.057248, 1.732314, 13.43982], [1.836372, 3.691384, 12.740944], [3.060519, 5.729189, 12.136857], [1.822996, 0.457286, 11.614948], [3.057012, 2.509289, 10.997651], [1.839948, 4.528152, 10.406834], [3.063736, 6.594776, 9.844865], [1.842792, 1.263244, 9.258291], [3.074469, 3.294446, 8.659495], [1.84173, 5.359887, 8.138189], [3.074908, 0.044296, 7.526367], [1.8463, 2.045432, 6.890003], [3.07567, 4.159519, 6.381318], [1.84596, 6.148572, 5.89775], [3.074785, 2.451826, 4.845958], [5.542061, 4.938981, 14.383246], [6.770724, 1.254084, 15.451955], [5.538577, 3.24948, 15.929438], [6.765501, 5.371387, 16.426263], [5.534639, 7.368589, 17.075285], [6.765984, 2.05313, 17.690451], [5.535409, 4.128633, 18.202621], [6.76428, 6.154928, 18.805401], [3.075564, 0.8139, 0.339302], [4.305475, 2.90069, 0.894468], [3.075675, 4.934743, 1.487235], [4.305475, 6.964964, 2.08467], [3.075558, 1.661617, 2.5997], [4.305475, 3.721496, 3.218863], [3.075751, 5.721235, 3.859264], [4.305475, 0.463049, 4.35642], [4.305475, 6.921279, 13.967394], [5.553702, 1.732314, 13.43982], [4.305475, 3.69661, 12.738007], [5.55043, 5.729189, 12.136857], [4.305475, 0.460157, 11.649421], [5.553937, 2.509289, 10.997651], [4.305475, 4.521158, 10.408854], [5.547213, 6.594776, 9.844865], [4.305475, 1.269589, 9.240372], [5.53648, 3.294446, 8.659495], [4.305475, 5.364795, 8.142665], [5.536041, 0.044296, 7.526367], [4.305475, 2.048964, 6.882062], [5.53528, 4.159519, 6.381318], [4.305475, 6.149161, 5.897266], [5.536164, 2.451826, 4.845958], [0.616074, 4.955825, 14.37827], [1.840225, 1.254084, 15.451955], [0.616074, 3.254443, 15.922504], [1.845448, 5.371387, 16.426263], [0.616074, 7.36678, 17.079898], [1.844965, 2.05313, 17.690451], [0.616074, 4.127981, 18.201336], [1.846669, 6.154928, 18.805401], [5.535385, 0.8139, 0.339302], [6.764846, 2.89997, 0.893068], [5.535274, 4.934743, 1.487235], [6.7649, 6.96472, 2.085013], [5.535392, 1.661617, 2.5997], [6.765114, 3.720898, 3.218256], [5.535198, 5.721235, 3.859264], [6.765017, 0.462284, 4.356518], [6.766318, 6.947535, 13.897848], [0.616074, 1.690288, 13.403331], [6.774578, 3.691384, 12.740944], [0.616074, 5.755731, 12.12669], [6.787954, 0.457286, 11.614948], [0.616074, 2.487015, 11.002114], [6.771001, 4.528152, 10.406834], [0.616074, 6.609498, 9.852636], [6.768157, 1.263244, 9.258291], [0.616074, 3.293593, 8.661356], [6.769219, 5.359887, 8.138189], [0.616074, 0.043951, 7.525676], [6.764649, 2.045432, 6.890003], [0.616074, 4.156892, 6.374359], [6.76499, 6.148572, 5.89775], [0.616074, 2.449239, 4.846519]]}}, {"cell": "clean Σ5(100) twist boundary", "dft_version": "0.2.0", "k_mesh": [4, 4, 2], "energy_eV": -584519.1276178955, "stress_GPa": [[1.8382, 0.0, -0.0], [0.0, 1.8382, -0.0], [-0.0, -0.0, 0.2944]], "total_site_moment_bohr_magnetons": 81.76, "start_made_by": "relaxation in the learned potential PET-OMat", "start_angstrom": {"symbols": ["Ni", "Ni", "Ni", "Ni", "Ni", "Ni", "Ni", "Ni", "Ni", "Ni", "Ni", "Ni", "Ni", "Ni", "Ni", "Ni", "Ni", "Ni", "Ni", "Ni", "Ni", "Ni", "Ni", "Ni", "Ni", "Ni", "Ni", "Ni", "Ni", "Ni", "Ni", "Ni", "Ni", "Ni", "Ni", "Ni", "Ni", "Ni", "Ni", "Ni", "Ni", "Ni", "Ni", "Ni", "Ni", "Ni", "Ni", "Ni", "Ni", "Ni", "Ni", "Ni", "Ni", "Ni", "Ni", "Ni", "Ni", "Ni", "Ni", "Ni", "Ni", "Ni", "Ni", "Ni", "Ni", "Ni", "Ni", "Ni", "Ni", "Ni", "Ni", "Ni", "Ni", "Ni", "Ni", "Ni", "Ni", "Ni", "Ni", "Ni", "Ni", "Ni", "Ni", "Ni", "Ni", "Ni", "Ni", "Ni", "Ni", "Ni", "Ni", "Ni", "Ni", "Ni", "Ni", "Ni", "Ni", "Ni", "Ni", "Ni"], "cell": [[7.378801, -2.4596, 0.0], [2.4596, 7.378801, 0.0], [0.0, 0.0, 17.910358]], "positions": [[7.440753, 2.481685, 14.490384], [2.401467, 2.464454, 14.490384], [2.470125, 4.872627, 14.490384], [4.92111, 2.47307, 14.270208], [7.372094, 0.073512, 14.490384], [8.627154, 3.716359, 16.165516], [3.704799, 3.686226, 16.165516], [6.13742, 1.259913, 16.165516], [1.215066, 1.22978, 16.165516], [8.61051, 1.243269, 16.227133], [7.38071, -2.446131, 0.010575], [7.368825, 0.003515, 0.010575], [7.370756, 2.484954, 0.010575], [2.471463, 2.461185, 0.010575], [2.473394, 4.942624, 0.010575], [1.215066, 1.22978, 1.765991], [8.61051, 1.243269, 1.704374], [8.627154, 3.716359, 1.765991], [3.704799, 3.686226, 1.765991], [6.13742, 1.259913, 1.765991], [2.401467, 2.464454, 3.441123], [2.470125, 4.872627, 3.441123], [7.38071, -2.446131, 3.661299], [7.372094, 0.073512, 3.441123], [7.440753, 2.481685, 3.441123], [2.750388, 5.713415, 12.396301], [7.091832, -0.767276, 12.396301], [6.599965, 2.761948, 12.396301], [8.61051, 1.243269, 12.616478], [3.242254, 2.184191, 12.396301], [6.909568, 1.00253, 10.72117], [1.472448, 2.001927, 10.72117], [8.369771, 2.944212, 10.72117], [2.932652, 3.943609, 10.72117], [7.38071, -2.446131, 10.659552], [8.61051, 1.243269, 8.965753], [3.184296, 2.223574, 8.965753], [2.711005, 5.655456, 8.965753], [7.131214, -0.709317, 8.965753], [6.657924, 2.722565, 8.965753], [2.932652, 3.943609, 7.210337], [4.92111, 2.47307, 7.271954], [6.909568, 1.00253, 7.210337], [1.472448, 2.001927, 7.210337], [8.369771, 2.944212, 7.210337], [7.091832, -0.767276, 5.535205], [6.599965, 2.761948, 5.535205], [8.61051, 1.243269, 5.315029], [3.242254, 2.184191, 5.535205], [2.750388, 5.713415, 5.535205], [2.521552, 0.022085, 14.490384], [7.320667, 4.924054, 14.490384], [4.929725, -0.046574, 14.490384], [7.38071, -2.446131, 14.270208], [4.912494, 4.992713, 14.490384], [3.707953, 1.256759, 16.165516], [6.164399, -1.232974, 16.165516], [3.67782, 6.179113, 16.165516], [6.134266, 3.68938, 16.165516], [3.69131, -1.216331, 16.227133], [4.92111, 2.47307, 0.010575], [4.909225, 4.922716, 0.010575], [2.451556, 0.025354, 0.010575], [7.390664, 4.920785, 0.010575], [4.932995, 0.023423, 0.010575], [6.134266, 3.68938, 1.765991], [3.69131, -1.216331, 1.704374], [3.707953, 1.256759, 1.765991], [6.164399, -1.232974, 1.765991], [3.67782, 6.179113, 1.765991], [7.320667, 4.924054, 3.441123], [4.929725, -0.046574, 3.441123], [4.92111, 2.47307, 3.661299], [4.912494, 4.992713, 3.441123], [2.521552, 0.022085, 3.441123], [5.209988, 0.794214, 12.396301], [4.632232, 4.151925, 12.396301], [1.680764, 0.302347, 12.396301], [3.69131, -1.216331, 12.616478], [8.161455, 4.643792, 12.396301], [4.449968, 5.921731, 10.72117], [6.391649, 4.461528, 10.72117], [3.450571, 0.484611, 10.72117], [5.392252, -0.975592, 10.72117], [4.92111, 2.47307, 10.659552], [3.69131, -1.216331, 8.965753], [8.103496, 4.683174, 8.965753], [5.170605, 0.736255, 8.965753], [4.671614, 4.209884, 8.965753], [1.738723, 0.262965, 8.965753], [5.392252, -0.975592, 7.210337], [7.38071, -2.446131, 7.271954], [4.449968, 5.921731, 7.210337], [6.391649, 4.461528, 7.210337], [3.450571, 0.484611, 7.210337], [4.632232, 4.151925, 5.535205], [1.680764, 0.302347, 5.535205], [3.69131, -1.216331, 5.315029], [8.161455, 4.643792, 5.535205], [5.209988, 0.794214, 5.535205]]}, "relaxed_by_dft_angstrom": {"symbols": ["Ni", "Ni", "Ni", "Ni", "Ni", "Ni", "Ni", "Ni", "Ni", "Ni", "Ni", "Ni", "Ni", "Ni", "Ni", "Ni", "Ni", "Ni", "Ni", "Ni", "Ni", "Ni", "Ni", "Ni", "Ni", "Ni", "Ni", "Ni", "Ni", "Ni", "Ni", "Ni", "Ni", "Ni", "Ni", "Ni", "Ni", "Ni", "Ni", "Ni", "Ni", "Ni", "Ni", "Ni", "Ni", "Ni", "Ni", "Ni", "Ni", "Ni", "Ni", "Ni", "Ni", "Ni", "Ni", "Ni", "Ni", "Ni", "Ni", "Ni", "Ni", "Ni", "Ni", "Ni", "Ni", "Ni", "Ni", "Ni", "Ni", "Ni", "Ni", "Ni", "Ni", "Ni", "Ni", "Ni", "Ni", "Ni", "Ni", "Ni", "Ni", "Ni", "Ni", "Ni", "Ni", "Ni", "Ni", "Ni", "Ni", "Ni", "Ni", "Ni", "Ni", "Ni", "Ni", "Ni", "Ni", "Ni", "Ni", "Ni"], "cell": [[7.378801, -2.4596, 0.0], [2.4596, 7.378801, 0.0], [0.0, 0.0, 17.910358]], "positions": [[7.438631, 2.476388, 14.48722], [2.403589, 2.469751, 14.48722], [2.464828, 4.874749, 14.48722], [4.92111, 2.47307, 14.270593], [7.377391, 0.07139, 14.48722], [8.626785, 3.713868, 16.164908], [3.702307, 3.686595, 16.164908], [6.139912, 1.259544, 16.164908], [1.215434, 1.232271, 16.164908], [8.61051, 1.24327, 16.226609], [7.38071, -2.446131, 0.010574], [7.368129, 0.004478, 0.010574], [7.371718, 2.485651, 0.010574], [2.470501, 2.460488, 0.010574], [2.474091, 4.941661, 0.010574], [1.215434, 1.232271, 1.766598], [8.61051, 1.24327, 1.704898], [8.626785, 3.713868, 1.766598], [3.702307, 3.686595, 1.766598], [6.139912, 1.259544, 1.766598], [2.403589, 2.469751, 3.444287], [2.464828, 4.874749, 3.444287], [7.38071, -2.446131, 3.660914], [7.377391, 0.07139, 3.444287], [7.438631, 2.476388, 3.444287], [2.744877, 5.714895, 12.399466], [7.097343, -0.768756, 12.399466], [6.598485, 2.756437, 12.399466], [8.61051, 1.24327, 12.616093], [3.243735, 2.189702, 12.399466], [6.907353, 1.003731, 10.721777], [1.471248, 1.999712, 10.721777], [8.370971, 2.946427, 10.721777], [2.934866, 3.942408, 10.721777], [7.38071, -2.446131, 10.660077], [8.61051, 1.24327, 8.965753], [3.184647, 2.222439, 8.965753], [2.71214, 5.655807, 8.965753], [7.13008, -0.709668, 8.965753], [6.657572, 2.7237, 8.965753], [2.934866, 3.942408, 7.209729], [4.92111, 2.47307, 7.27143], [6.907353, 1.003731, 7.209729], [1.471248, 1.999712, 7.209729], [8.370971, 2.946427, 7.209729], [7.097343, -0.768756, 5.532041], [6.598485, 2.756437, 5.532041], [8.61051, 1.24327, 5.315414], [3.243735, 2.189702, 5.532041], [2.744877, 5.714895, 5.532041], [2.51943, 0.016788, 14.48722], [7.322789, 4.929351, 14.48722], [4.924429, -0.044452, 14.48722], [7.38071, -2.446131, 14.270593], [4.917791, 4.990591, 14.48722], [3.707585, 1.254267, 16.164908], [6.161908, -1.232606, 16.164908], [3.680312, 6.178745, 16.164908], [6.134635, 3.691872, 16.164908], [3.69131, -1.216331, 16.226609], [4.92111, 2.47307, 0.010574], [4.908528, 4.923678, 0.010574], [2.452518, 0.026051, 0.010574], [7.389702, 4.920088, 0.010574], [4.933691, 0.022461, 0.010574], [6.134635, 3.691872, 1.766598], [3.69131, -1.216331, 1.704898], [3.707585, 1.254267, 1.766598], [6.161908, -1.232606, 1.766598], [3.680312, 6.178745, 1.766598], [7.322789, 4.929351, 3.444287], [4.924429, -0.044452, 3.444287], [4.92111, 2.47307, 3.660914], [4.917791, 4.990591, 3.444287], [2.51943, 0.016788, 3.444287], [5.204477, 0.795695, 12.399466], [4.637742, 4.150444, 12.399466], [1.679284, 0.296837, 12.399466], [3.69131, -1.216331, 12.616093], [8.162935, 4.649302, 12.399466], [4.447753, 5.922931, 10.721777], [6.390448, 4.459313, 10.721777], [3.451771, 0.486826, 10.721777], [5.394467, -0.976792, 10.721777], [4.92111, 2.47307, 10.660077], [3.69131, -1.216331, 8.965753], [8.103848, 4.68204, 8.965753], [5.17174, 0.736607, 8.965753], [4.670479, 4.209532, 8.965753], [1.738372, 0.264099, 8.965753], [5.394467, -0.976792, 7.209729], [7.38071, -2.446131, 7.27143], [4.447753, 5.922931, 7.209729], [6.390448, 4.459313, 7.209729], [3.451771, 0.486826, 7.209729], [4.637742, 4.150444, 5.532041], [1.679284, 0.296837, 5.532041], [3.69131, -1.216331, 5.315414], [8.162935, 4.649302, 5.532041], [5.204477, 0.795695, 5.532041]]}}, {"cell": "Σ5(100) twist boundary with one Rh", "site": "in place of one Ni, 0.0 Å from site 2, 12 neighbours at 2.56–2.57 Å and the next at 3.43, +0.8 µB", "energy_from_the_grain_eV": -0.293, "dft_version": "0.2.0", "k_mesh": [4, 4, 2], "energy_eV": -585089.3342738067, "stress_GPa": [[1.2293, -0.0, -0.0], [-0.0, 1.2293, 0.0], [-0.0, 0.0, -0.3407]], "total_site_moment_bohr_magnetons": 81.92, "start_made_by": "relaxation in the learned potential PET-OMat", "start_angstrom": {"symbols": ["Ni", "Ni", "Ni", "Rh", "Ni", "Ni", "Ni", "Ni", "Ni", "Ni", "Ni", "Ni", "Ni", "Ni", "Ni", "Ni", "Ni", "Ni", "Ni", "Ni", "Ni", "Ni", "Ni", "Ni", "Ni", "Ni", "Ni", "Ni", "Ni", "Ni", "Ni", "Ni", "Ni", "Ni", "Ni", "Ni", "Ni", "Ni", "Ni", "Ni", "Ni", "Ni", "Ni", "Ni", "Ni", "Ni", "Ni", "Ni", "Ni", "Ni", "Ni", "Ni", "Ni", "Ni", "Ni", "Ni", "Ni", "Ni", "Ni", "Ni", "Ni", "Ni", "Ni", "Ni", "Ni", "Ni", "Ni", "Ni", "Ni", "Ni", "Ni", "Ni", "Ni", "Ni", "Ni", "Ni", "Ni", "Ni", "Ni", "Ni", "Ni", "Ni", "Ni", "Ni", "Ni", "Ni", "Ni", "Ni", "Ni", "Ni", "Ni", "Ni", "Ni", "Ni", "Ni", "Ni", "Ni", "Ni", "Ni", "Ni"], "cell": [[7.378801, -2.4596, 0.0], [2.4596, 7.378801, 0.0], [0.0, 0.0, 17.910358]], "positions": [[7.471446, 2.47219, 14.493084], [2.372208, 2.480886, 14.493084], [2.483526, 4.880202, 14.490236], [4.921827, 2.476538, 14.275859], [7.360127, 0.072874, 14.490236], [8.634492, 3.715682, 16.176329], [3.695741, 3.702009, 16.190184], [6.147912, 1.251068, 16.190184], [1.20916, 1.237394, 16.176329], [8.611227, 1.246738, 16.239913], [7.381427, -2.442662, 0.024158], [7.369809, 0.004246, 0.026693], [7.375016, 2.488699, 0.025543], [2.468637, 2.464378, 0.025543], [2.473846, 4.948831, 0.026693], [1.217338, 1.233788, 1.780116], [8.611227, 1.246738, 1.715795], [8.626314, 3.719288, 1.780116], [3.702532, 3.689592, 1.777469], [6.141121, 1.263485, 1.777469], [2.404961, 2.472172, 3.452367], [2.464343, 4.876636, 3.452951], [7.381427, -2.442662, 3.669919], [7.379309, 0.07644, 3.452951], [7.438693, 2.480904, 3.452367], [2.742722, 5.719917, 12.396949], [7.100932, -0.76684, 12.396949], [6.619426, 2.758637, 12.384356], [8.611227, 1.246738, 12.613687], [3.224229, 2.194439, 12.384356], [6.909478, 1.005387, 10.716062], [1.465946, 2.000962, 10.712998], [8.377708, 2.952114, 10.712998], [2.934175, 3.94769, 10.716062], [7.381427, -2.442662, 10.654717], [8.611227, 1.246738, 8.964215], [3.186012, 2.226465, 8.966123], [2.715834, 5.660049, 8.960498], [7.127819, -0.706973, 8.960498], [6.65764, 2.726612, 8.966123], [2.936499, 3.945662, 7.211634], [4.921827, 2.476538, 7.274087], [6.907153, 1.007415, 7.211634], [1.471756, 2.005088, 7.210467], [8.371898, 2.947989, 7.210467], [7.096351, -0.765268, 5.53641], [6.598433, 2.759295, 5.536902], [8.611227, 1.246738, 5.320736], [3.245221, 2.193782, 5.536902], [2.747303, 5.718344, 5.53641], [2.518163, 0.038237, 14.490236], [7.325491, 4.914839, 14.490236], [4.91748, -0.073081, 14.493084], [7.381427, -2.442662, 14.274095], [4.926175, 5.026157, 14.493084], [3.696357, 1.250453, 16.190184], [6.16097, -1.236128, 16.176329], [3.682684, 6.189205, 16.176329], [6.147297, 3.702624, 16.190184], [3.692027, -1.212862, 16.239913], [4.921827, 2.476538, 0.026296], [4.909666, 4.929728, 0.025543], [2.449533, 0.028557, 0.026693], [7.39412, 4.924519, 0.026693], [4.933986, 0.023349, 0.025543], [6.13488, 3.695833, 1.777469], [3.692027, -1.212862, 1.715795], [3.708774, 1.257244, 1.777469], [6.164576, -1.22795, 1.780116], [3.679078, 6.181027, 1.780116], [7.321925, 4.934022, 3.452951], [4.926194, -0.040328, 3.452367], [4.921827, 2.476538, 3.668635], [4.917461, 4.993404, 3.452367], [2.521729, 0.019055, 3.452951], [5.203926, 0.77894, 12.384356], [4.639728, 4.174136, 12.384356], [1.678447, 0.297434, 12.396949], [3.692027, -1.212862, 12.613687], [8.165205, 4.655642, 12.396949], [4.446252, 5.932419, 10.712998], [6.392978, 4.464189, 10.716062], [3.450674, 0.488887, 10.716062], [5.397403, -0.979343, 10.712998], [4.921827, 2.476538, 10.661284], [3.692027, -1.212862, 8.964215], [8.105339, 4.682532, 8.960498], [5.1719, 0.740725, 8.966123], [4.671753, 4.212352, 8.966123], [1.738316, 0.270545, 8.960498], [5.393277, -0.973533, 7.210467], [7.381427, -2.442662, 7.27051], [4.450377, 5.926609, 7.210467], [6.39095, 4.461865, 7.211634], [3.452702, 0.491212, 7.211634], [4.63907, 4.153144, 5.536902], [1.68002, 0.302015, 5.53641], [3.692027, -1.212862, 5.320736], [8.163633, 4.651061, 5.53641], [5.204583, 0.799933, 5.536902]]}, "relaxed_by_dft_angstrom": {"symbols": ["Ni", "Ni", "Ni", "Rh", "Ni", "Ni", "Ni", "Ni", "Ni", "Ni", "Ni", "Ni", "Ni", "Ni", "Ni", "Ni", "Ni", "Ni", "Ni", "Ni", "Ni", "Ni", "Ni", "Ni", "Ni", "Ni", "Ni", "Ni", "Ni", "Ni", "Ni", "Ni", "Ni", "Ni", "Ni", "Ni", "Ni", "Ni", "Ni", "Ni", "Ni", "Ni", "Ni", "Ni", "Ni", "Ni", "Ni", "Ni", "Ni", "Ni", "Ni", "Ni", "Ni", "Ni", "Ni", "Ni", "Ni", "Ni", "Ni", "Ni", "Ni", "Ni", "Ni", "Ni", "Ni", "Ni", "Ni", "Ni", "Ni", "Ni", "Ni", "Ni", "Ni", "Ni", "Ni", "Ni", "Ni", "Ni", "Ni", "Ni", "Ni", "Ni", "Ni", "Ni", "Ni", "Ni", "Ni", "Ni", "Ni", "Ni", "Ni", "Ni", "Ni", "Ni", "Ni", "Ni", "Ni", "Ni", "Ni", "Ni"], "cell": [[7.378801, -2.4596, 0.0], [2.4596, 7.378801, 0.0], [0.0, 0.0, 17.910358]], "positions": [[7.473521, 2.474584, 14.489752], [2.370133, 2.478492, 14.489752], [2.481594, 4.881814, 14.492288], [4.921827, 2.476538, 14.288508], [7.36206, 0.071262, 14.492288], [8.633828, 3.717177, 16.176785], [3.69503, 3.704326, 16.19022], [6.148624, 1.24875, 16.19022], [1.209826, 1.2359, 16.176785], [8.611227, 1.246738, 16.238646], [7.381427, -2.442662, 0.024879], [7.369945, 0.004425, 0.026988], [7.374345, 2.488849, 0.025041], [2.469308, 2.464227, 0.025041], [2.473708, 4.948652, 0.026988], [1.218009, 1.233586, 1.779917], [8.611227, 1.246738, 1.714645], [8.625645, 3.71949, 1.779917], [3.702593, 3.689398, 1.777236], [6.141061, 1.263678, 1.777236], [2.404265, 2.472405, 3.452751], [2.46478, 4.876529, 3.452847], [7.381427, -2.442662, 3.668426], [7.378873, 0.076547, 3.452847], [7.439388, 2.480672, 3.452751], [2.74627, 5.719158, 12.399748], [7.097384, -0.766082, 12.399748], [6.619194, 2.757739, 12.378311], [8.611227, 1.246738, 12.616072], [3.22446, 2.195337, 12.378311], [6.910513, 1.003933, 10.71605], [1.464133, 2.000803, 10.713421], [8.379521, 2.952273, 10.713421], [2.933141, 3.949144, 10.71605], [7.381427, -2.442662, 10.656997], [8.611227, 1.246738, 8.964142], [3.185115, 2.226375, 8.966775], [2.714868, 5.659998, 8.960676], [7.128785, -0.706922, 8.960676], [6.658538, 2.726701, 8.966775], [2.936123, 3.945674, 7.21169], [4.921827, 2.476538, 7.275648], [6.907531, 1.007402, 7.21169], [1.471776, 2.004471, 7.21064], [8.371877, 2.948605, 7.21064], [7.096636, -0.765355, 5.535929], [6.598221, 2.759649, 5.537158], [8.611227, 1.246738, 5.321062], [3.245433, 2.193427, 5.537158], [2.747017, 5.718431, 5.535929], [2.516551, 0.036305, 14.492288], [7.327103, 4.916771, 14.492288], [4.919873, -0.075156, 14.489752], [7.381427, -2.442662, 14.272817], [4.923781, 5.028232, 14.489752], [3.694039, 1.249741, 16.19022], [6.162465, -1.235463, 16.176785], [3.681188, 6.188539, 16.176785], [6.149615, 3.703335, 16.19022], [3.692027, -1.212862, 16.238646], [4.921827, 2.476538, 0.025343], [4.909516, 4.929057, 0.025041], [2.449713, 0.02842, 0.026988], [7.39394, 4.924657, 0.026988], [4.934138, 0.02402, 0.025041], [6.134687, 3.695772, 1.777236], [3.692027, -1.212862, 1.714645], [3.708967, 1.257304, 1.777236], [6.164779, -1.22728, 1.779917], [3.678875, 6.180356, 1.779917], [7.321818, 4.933585, 3.452847], [4.92596, -0.041023, 3.452751], [4.921827, 2.476538, 3.667926], [4.917693, 4.9941, 3.452751], [2.521836, 0.019492, 3.452847], [5.203028, 0.779171, 12.378311], [4.640626, 4.173905, 12.378311], [1.679207, 0.300981, 12.399748], [3.692027, -1.212862, 12.616072], [8.164447, 4.652095, 12.399748], [4.446092, 5.934232, 10.713421], [6.394432, 4.465224, 10.71605], [3.449221, 0.487852, 10.71605], [5.397561, -0.981156, 10.713421], [4.921827, 2.476538, 10.660247], [3.692027, -1.212862, 8.964142], [8.105287, 4.683497, 8.960676], [5.17199, 0.739827, 8.966775], [4.671664, 4.21325, 8.966775], [1.738367, 0.26958, 8.960676], [5.393894, -0.973512, 7.21064], [7.381427, -2.442662, 7.270918], [4.44976, 5.926589, 7.21064], [6.390963, 4.462242, 7.21169], [3.45269, 0.490834, 7.21169], [4.638716, 4.152932, 5.537158], [1.679934, 0.301729, 5.535929], [3.692027, -1.212862, 5.321062], [8.16372, 4.651348, 5.535929], [5.204938, 0.800144, 5.537158]]}}, {"cell": "Σ5(100) twist boundary with one Rh", "site": "in place of one Ni, 0.1 Å from site 1, with like sites only 2.27 Å apart, 11 neighbours at 2.33–2.89 Å and the next at 3.30, +0.8 µB", "energy_from_the_grain_eV": -0.121, "dft_version": "0.2.0", "k_mesh": [4, 4, 2], "energy_eV": -585089.1600871515, "stress_GPa": [[1.1722, 0.0533, -0.337], [0.0533, 1.0363, -0.1627], [-0.337, -0.1627, -0.4394]], "total_site_moment_bohr_magnetons": 82.01, "start_made_by": "relaxation in the learned potential PET-OMat", "start_angstrom": {"symbols": ["Ni", "Ni", "Ni", "Ni", "Ni", "Ni", "Ni", "Ni", "Ni", "Ni", "Ni", "Ni", "Ni", "Ni", "Ni", "Ni", "Ni", "Ni", "Ni", "Ni", "Ni", "Ni", "Ni", "Ni", "Ni", "Ni", "Rh", "Ni", "Ni", "Ni", "Ni", "Ni", "Ni", "Ni", "Ni", "Ni", "Ni", "Ni", "Ni", "Ni", "Ni", "Ni", "Ni", "Ni", "Ni", "Ni", "Ni", "Ni", "Ni", "Ni", "Ni", "Ni", "Ni", "Ni", "Ni", "Ni", "Ni", "Ni", "Ni", "Ni", "Ni", "Ni", "Ni", "Ni", "Ni", "Ni", "Ni", "Ni", "Ni", "Ni", "Ni", "Ni", "Ni", "Ni", "Ni", "Ni", "Ni", "Ni", "Ni", "Ni", "Ni", "Ni", "Ni", "Ni", "Ni", "Ni", "Ni", "Ni", "Ni", "Ni", "Ni", "Ni", "Ni", "Ni", "Ni", "Ni", "Ni", "Ni", "Ni", "Ni"], "cell": [[7.378801, -2.4596, 0.0], [2.4596, 7.378801, 0.0], [0.0, 0.0, 17.910358]], "positions": [[7.496706, 2.530721, 14.470123], [2.475537, 2.504555, 14.525393], [2.537089, 4.886299, 14.491942], [4.951313, 2.484248, 14.28184], [7.479875, 0.106199, 14.581743], [8.693324, 3.73708, 16.182277], [3.773117, 3.711853, 16.186505], [6.202959, 1.299711, 16.179019], [1.297634, 1.244556, 16.190515], [8.686244, 1.290809, 16.254665], [7.451051, -2.42452, 0.02378], [7.434611, 0.034749, 0.019016], [7.433331, 2.515338, 0.02384], [2.535807, 2.484759, 0.02393], [2.545439, 4.973672, 0.029025], [1.27762, 1.254021, 1.773071], [8.668597, 1.275794, 1.711857], [8.68727, 3.735965, 1.775726], [3.765968, 3.711735, 1.768164], [6.202515, 1.28403, 1.781548], [2.46025, 2.505964, 3.428391], [2.531787, 4.890005, 3.453157], [7.410825, -2.436534, 3.660254], [7.444752, 0.084546, 3.441607], [7.495378, 2.510456, 3.471973], [2.695663, 5.702155, 12.384425], [6.989914, -0.770987, 12.488678], [6.525026, 2.700517, 12.397996], [8.589945, 1.269785, 12.628145], [3.155857, 2.191677, 12.394511], [6.824837, 0.996722, 10.70437], [1.395394, 1.986086, 10.731117], [8.308005, 2.914575, 10.703322], [2.876466, 3.929261, 10.712219], [7.314532, -2.474681, 10.660462], [8.543331, 1.219648, 8.959599], [3.113172, 2.209542, 8.955627], [2.652919, 5.637705, 8.956541], [7.064176, -0.728286, 8.963083], [6.589071, 2.709277, 8.952812], [2.874996, 3.922805, 7.205878], [4.858874, 2.464685, 7.265216], [6.848598, 0.984108, 7.205085], [1.405525, 1.98066, 7.199108], [8.309709, 2.927354, 7.215114], [7.024008, -0.777037, 5.505527], [6.546999, 2.731834, 5.532332], [8.582766, 1.23143, 5.31946], [3.18675, 2.16309, 5.5339], [2.673924, 5.707925, 5.549521], [2.603781, 0.051547, 14.468584], [7.396897, 4.977096, 14.51886], [5.026582, -0.021205, 14.477382], [7.444327, -2.471093, 14.317898], [4.990239, 5.002598, 14.495379], [3.778273, 1.274211, 16.175852], [6.229322, -1.207358, 16.195847], [3.755899, 6.195723, 16.173146], [6.200865, 3.721946, 16.173906], [3.758681, -1.179941, 16.230208], [4.988001, 2.499541, 0.023481], [4.978711, 4.95279, 0.022862], [2.519868, 0.046667, 0.024162], [7.451067, 4.946698, 0.021533], [4.997849, 0.051745, 0.022083], [6.195872, 3.71296, 1.776894], [3.75151, -1.18475, 1.716514], [3.769171, 1.275215, 1.775853], [6.224984, -1.208086, 1.764852], [3.745381, 6.205386, 1.785797], [7.380034, 4.96325, 3.430238], [4.995323, -0.031152, 3.455653], [4.950814, 2.480858, 3.662173], [4.983813, 5.005385, 3.445192], [2.57865, 0.054267, 3.473667], [5.058829, 0.814021, 12.361813], [4.573994, 4.13694, 12.42418], [1.663223, 0.246243, 12.398478], [3.676644, -1.24764, 12.616502], [8.086372, 4.550978, 12.406955], [4.396488, 5.895928, 10.715707], [6.325482, 4.424088, 10.722125], [3.373354, 0.47624, 10.694754], [5.306232, -1.005172, 10.70716], [4.843277, 2.471295, 10.645655], [3.622377, -1.240546, 8.954758], [8.039257, 4.662133, 8.960355], [5.104192, 0.72183, 8.956645], [4.608802, 4.195028, 8.954558], [1.665952, 0.247196, 8.960977], [5.336122, -0.99362, 7.20925], [7.316168, -2.454221, 7.26669], [4.38564, 5.905467, 7.200895], [6.327927, 4.444328, 7.196754], [3.386805, 0.468466, 7.216012], [4.566555, 4.140921, 5.507261], [1.624515, 0.273594, 5.531183], [3.664133, -1.225496, 5.320434], [8.107113, 4.6244, 5.534815], [5.133863, 0.789266, 5.55245]]}, "relaxed_by_dft_angstrom": {"symbols": ["Ni", "Ni", "Ni", "Ni", "Ni", "Ni", "Ni", "Ni", "Ni", "Ni", "Ni", "Ni", "Ni", "Ni", "Ni", "Ni", "Ni", "Ni", "Ni", "Ni", "Ni", "Ni", "Ni", "Ni", "Ni", "Ni", "Rh", "Ni", "Ni", "Ni", "Ni", "Ni", "Ni", "Ni", "Ni", "Ni", "Ni", "Ni", "Ni", "Ni", "Ni", "Ni", "Ni", "Ni", "Ni", "Ni", "Ni", "Ni", "Ni", "Ni", "Ni", "Ni", "Ni", "Ni", "Ni", "Ni", "Ni", "Ni", "Ni", "Ni", "Ni", "Ni", "Ni", "Ni", "Ni", "Ni", "Ni", "Ni", "Ni", "Ni", "Ni", "Ni", "Ni", "Ni", "Ni", "Ni", "Ni", "Ni", "Ni", "Ni", "Ni", "Ni", "Ni", "Ni", "Ni", "Ni", "Ni", "Ni", "Ni", "Ni", "Ni", "Ni", "Ni", "Ni", "Ni", "Ni", "Ni", "Ni", "Ni", "Ni"], "cell": [[7.378801, -2.4596, 0.0], [2.4596, 7.378801, 0.0], [0.0, 0.0, 17.910358]], "positions": [[7.506553, 2.53267, 14.462497], [2.479838, 2.51332, 14.526984], [2.550806, 4.89501, 14.492716], [4.95887, 2.489638, 14.281353], [7.485819, 0.105032, 14.58604], [8.69887, 3.738338, 16.181941], [3.779383, 3.714777, 16.186622], [6.207724, 1.303562, 16.17882], [1.304336, 1.249506, 16.193401], [8.691522, 1.295387, 16.253877], [7.457408, -2.420985, 0.023595], [7.439539, 0.038552, 0.020414], [7.438005, 2.515699, 0.024024], [2.541411, 2.486731, 0.023912], [2.549701, 4.976625, 0.028854], [1.283449, 1.256331, 1.772559], [8.67619, 1.281129, 1.713002], [8.692995, 3.73826, 1.776869], [3.772609, 3.713088, 1.765987], [6.20856, 1.28645, 1.782534], [2.466978, 2.510796, 3.426433], [2.544398, 4.890947, 3.45456], [7.416916, -2.435062, 3.658405], [7.453765, 0.087193, 3.44216], [7.503717, 2.517302, 3.477545], [2.685823, 5.701066, 12.380837], [6.987496, -0.769109, 12.489023], [6.518209, 2.700936, 12.398762], [8.592491, 1.271058, 12.629113], [3.15186, 2.179799, 12.396517], [6.81904, 0.995292, 10.702739], [1.393328, 1.983217, 10.734832], [8.30251, 2.91117, 10.699872], [2.871795, 3.925325, 10.713229], [7.304574, -2.478806, 10.657569], [8.53551, 1.214178, 8.960963], [3.108528, 2.206316, 8.955478], [2.648007, 5.632645, 8.955255], [7.060514, -0.731875, 8.963111], [6.582447, 2.706542, 8.952639], [2.867751, 3.918345, 7.205451], [4.851406, 2.462404, 7.265031], [6.842064, 0.980182, 7.205252], [1.400346, 1.976373, 7.197916], [8.303552, 2.923639, 7.218647], [7.013795, -0.780202, 5.500492], [6.538277, 2.726157, 5.532681], [8.57735, 1.229429, 5.321417], [3.178044, 2.156089, 5.534814], [2.663922, 5.706769, 5.552799], [2.608478, 0.061344, 14.463955], [7.407364, 4.984411, 14.51823], [5.031597, -0.016114, 14.482142], [7.448434, -2.469076, 14.324139], [5.00141, 5.00857, 14.495039], [3.782718, 1.280072, 16.173511], [6.235287, -1.204486, 16.198083], [3.761809, 6.19914, 16.172677], [6.208864, 3.725634, 16.171061], [3.764469, -1.1738, 16.231063], [4.9947, 2.503988, 0.022571], [4.983253, 4.955763, 0.022359], [2.524617, 0.04788, 0.024679], [7.456259, 4.947291, 0.020056], [5.002112, 0.055892, 0.021498], [6.202546, 3.715658, 1.775871], [3.758459, -1.179649, 1.715496], [3.77483, 1.278199, 1.777008], [6.231135, -1.206466, 1.762639], [3.751068, 6.206339, 1.786516], [7.387562, 4.969961, 3.426978], [5.006123, -0.029212, 3.454787], [4.956505, 2.482979, 3.65994], [4.994583, 5.007272, 3.445229], [2.586521, 0.05949, 3.47816], [5.052723, 0.812359, 12.363192], [4.559861, 4.136244, 12.430684], [1.659964, 0.232603, 12.394896], [3.67043, -1.249218, 12.616337], [8.075827, 4.54128, 12.4025], [4.388721, 5.891701, 10.713044], [6.318277, 4.420878, 10.72205], [3.368477, 0.471382, 10.693124], [5.297945, -1.008277, 10.710184], [4.83604, 2.467328, 10.647687], [3.614024, -1.243184, 8.953642], [8.032572, 4.661912, 8.960238], [5.100271, 0.716391, 8.957849], [4.604238, 4.190577, 8.954759], [1.659221, 0.245551, 8.960579], [5.329326, -0.996743, 7.207579], [7.306695, -2.455427, 7.266753], [4.377505, 5.901587, 7.20128], [6.321861, 4.440856, 7.195642], [3.382161, 0.464375, 7.218621], [4.554686, 4.139068, 5.502067], [1.617327, 0.267278, 5.531473], [3.658854, -1.228494, 5.321964], [8.098201, 4.616081, 5.534558], [5.124777, 0.787405, 5.553861]]}}, {"cell": "Σ5(100) twist boundary with one Rh", "site": "in place of one Ni, 0.1 Å from site 3, with like sites only 2.43 Å apart, 12 neighbours at 2.45–2.57 Å and the next at 3.43, +0.8 µB", "energy_from_the_grain_eV": -0.087, "dft_version": "0.2.0", "k_mesh": [4, 4, 2], "energy_eV": -585089.1248944523, "stress_GPa": [[0.9939, -0.0115, 0.1411], [-0.0115, 1.0444, 0.1212], [0.1411, 0.1212, -0.5224]], "total_site_moment_bohr_magnetons": 82.01, "start_made_by": "relaxation in the learned potential PET-OMat", "start_angstrom": {"symbols": ["Ni", "Ni", "Ni", "Ni", "Ni", "Ni", "Ni", "Ni", "Ni", "Ni", "Ni", "Ni", "Ni", "Ni", "Ni", "Ni", "Ni", "Ni", "Ni", "Ni", "Ni", "Ni", "Ni", "Ni", "Ni", "Ni", "Ni", "Ni", "Ni", "Ni", "Ni", "Ni", "Ni", "Ni", "Ni", "Ni", "Ni", "Ni", "Ni", "Ni", "Ni", "Ni", "Ni", "Ni", "Ni", "Ni", "Ni", "Ni", "Ni", "Ni", "Ni", "Ni", "Ni", "Ni", "Ni", "Ni", "Ni", "Ni", "Ni", "Ni", "Ni", "Ni", "Ni", "Ni", "Ni", "Ni", "Ni", "Ni", "Ni", "Ni", "Ni", "Ni", "Ni", "Ni", "Ni", "Ni", "Ni", "Ni", "Ni", "Ni", "Ni", "Ni", "Rh", "Ni", "Ni", "Ni", "Ni", "Ni", "Ni", "Ni", "Ni", "Ni", "Ni", "Ni", "Ni", "Ni", "Ni", "Ni", "Ni", "Ni"], "cell": [[7.378801, -2.4596, 0.0], [2.4596, 7.378801, 0.0], [0.0, 0.0, 17.910358]], "positions": [[7.416783, 2.451619, 14.508538], [2.371967, 2.446114, 14.501981], [2.44324, 4.86078, 14.497832], [4.910707, 2.477795, 14.292024], [7.347831, 0.057683, 14.500933], [8.606202, 3.69613, 16.177485], [3.680995, 3.672212, 16.174171], [6.117888, 1.245242, 16.180298], [1.190704, 1.216548, 16.181669], [8.590555, 1.22517, 16.238746], [7.359217, -2.461407, 0.02025], [7.347472, -0.010652, 0.019771], [7.353588, 2.471258, 0.020013], [2.452251, 2.446172, 0.019054], [2.454294, 4.925197, 0.020178], [1.197926, 1.21986, 1.769776], [8.594558, 1.227088, 1.709471], [8.609632, 3.702049, 1.772705], [3.683629, 3.672312, 1.774418], [6.120542, 1.246818, 1.768784], [2.385483, 2.450948, 3.454196], [2.447259, 4.865504, 3.444315], [7.3717, -2.447437, 3.659892], [7.35857, 0.063994, 3.443863], [7.422491, 2.45945, 3.435881], [2.758617, 5.723091, 12.419009], [7.124693, -0.751302, 12.400944], [6.628227, 2.808799, 12.414678], [8.60549, 1.26343, 12.627714], [3.260803, 2.265789, 12.434741], [6.925046, 1.039342, 10.724256], [1.468717, 2.032443, 10.726702], [8.391311, 2.971696, 10.725393], [2.944001, 3.961908, 10.723824], [7.410271, -2.437908, 10.661093], [8.627423, 1.267443, 8.962221], [3.203084, 2.25558, 8.952499], [2.727866, 5.670543, 8.958779], [7.155346, -0.691056, 8.959174], [6.682342, 2.748657, 8.960552], [2.949869, 3.964704, 7.199062], [4.943654, 2.491307, 7.264246], [6.932013, 1.025108, 7.198602], [1.49084, 2.019284, 7.206486], [8.390699, 2.965407, 7.199486], [7.118796, -0.755128, 5.535835], [6.615647, 2.775596, 5.522559], [8.621781, 1.255046, 5.310819], [3.262858, 2.211807, 5.532534], [2.767296, 5.732866, 5.516696], [2.494065, -0.00618, 14.518791], [7.30507, 4.902103, 14.4898], [4.896475, -0.057808, 14.50793], [7.359764, -2.456055, 14.294206], [4.896035, 4.980531, 14.503731], [3.686264, 1.241504, 16.177142], [6.138776, -1.249514, 16.17583], [3.657398, 6.161387, 16.181542], [6.115934, 3.677916, 16.17872], [3.673635, -1.236369, 16.239871], [4.900611, 2.459444, 0.019316], [4.888584, 4.907919, 0.019809], [2.43464, 0.011756, 0.018567], [7.371867, 4.905169, 0.020261], [4.913722, 0.007791, 0.018868], [6.116432, 3.679524, 1.770358], [3.675374, -1.231351, 1.708983], [3.689854, 1.24199, 1.772566], [6.143335, -1.24531, 1.774158], [3.662064, 6.165714, 1.768116], [7.304126, 4.912166, 3.451121], [4.906374, -0.053988, 3.446842], [4.911634, 2.469433, 3.660822], [4.898974, 4.98218, 3.443723], [2.50236, -0.001136, 3.43748], [5.271798, 0.834242, 12.454271], [4.666842, 4.180321, 12.399989], [1.668979, 0.321093, 12.441483], [3.706504, -1.221702, 12.643581], [8.192801, 4.679243, 12.405141], [4.446368, 5.914693, 10.721194], [6.422899, 4.491303, 10.718541], [3.47953, 0.506263, 10.756537], [5.453563, -0.967368, 10.719711], [4.959957, 2.521118, 10.66686], [3.717892, -1.211435, 8.946023], [8.132304, 4.698395, 8.959132], [5.212148, 0.761612, 8.94712], [4.689578, 4.227729, 8.957909], [1.746099, 0.277207, 8.947046], [5.416123, -0.95928, 7.202775], [7.398077, -2.432834, 7.259257], [4.465735, 5.938977, 7.201611], [6.413109, 4.473893, 7.200997], [3.472896, 0.504465, 7.200546], [4.65852, 4.164152, 5.536021], [1.698297, 0.321495, 5.52632], [3.69896, -1.205065, 5.313528], [8.17829, 4.67044, 5.527424], [5.225865, 0.809148, 5.522004]]}, "relaxed_by_dft_angstrom": {"symbols": ["Ni", "Ni", "Ni", "Ni", "Ni", "Ni", "Ni", "Ni", "Ni", "Ni", "Ni", "Ni", "Ni", "Ni", "Ni", "Ni", "Ni", "Ni", "Ni", "Ni", "Ni", "Ni", "Ni", "Ni", "Ni", "Ni", "Ni", "Ni", "Ni", "Ni", "Ni", "Ni", "Ni", "Ni", "Ni", "Ni", "Ni", "Ni", "Ni", "Ni", "Ni", "Ni", "Ni", "Ni", "Ni", "Ni", "Ni", "Ni", "Ni", "Ni", "Ni", "Ni", "Ni", "Ni", "Ni", "Ni", "Ni", "Ni", "Ni", "Ni", "Ni", "Ni", "Ni", "Ni", "Ni", "Ni", "Ni", "Ni", "Ni", "Ni", "Ni", "Ni", "Ni", "Ni", "Ni", "Ni", "Ni", "Ni", "Ni", "Ni", "Ni", "Ni", "Rh", "Ni", "Ni", "Ni", "Ni", "Ni", "Ni", "Ni", "Ni", "Ni", "Ni", "Ni", "Ni", "Ni", "Ni", "Ni", "Ni", "Ni"], "cell": [[7.378801, -2.4596, 0.0], [2.4596, 7.378801, 0.0], [0.0, 0.0, 17.910358]], "positions": [[7.413862, 2.448036, 14.508714], [2.36704, 2.438752, 14.499868], [2.441709, 4.855214, 14.494799], [4.90857, 2.475052, 14.294049], [7.341862, 0.05801, 14.49985], [8.604515, 3.692802, 16.176991], [3.67821, 3.669113, 16.173589], [6.115445, 1.243738, 16.18238], [1.18607, 1.213387, 16.181023], [8.588474, 1.221, 16.238355], [7.35601, -2.464645, 0.019986], [7.344691, -0.013437, 0.020052], [7.351427, 2.469792, 0.019922], [2.449448, 2.444552, 0.019282], [2.452064, 4.922488, 0.019489], [1.194861, 1.21696, 1.769884], [8.592105, 1.223448, 1.709298], [8.606441, 3.699029, 1.772538], [3.680877, 3.670052, 1.775242], [6.11776, 1.244506, 1.767897], [2.381676, 2.446754, 3.456497], [2.443698, 4.86244, 3.445041], [7.370123, -2.450445, 3.658413], [7.354912, 0.061042, 3.442813], [7.419493, 2.454272, 3.435018], [2.76131, 5.728123, 12.419377], [7.128354, -0.750581, 12.39777], [6.6308, 2.81248, 12.413864], [8.61011, 1.263715, 12.62479], [3.268338, 2.274889, 12.438714], [6.926713, 1.04162, 10.725275], [1.467696, 2.035141, 10.724545], [8.392478, 2.974343, 10.725392], [2.945493, 3.96396, 10.721646], [7.414757, -2.436211, 10.660851], [8.630946, 1.2701, 8.962187], [3.204083, 2.258365, 8.950153], [2.729673, 5.674885, 8.958652], [7.157221, -0.688013, 8.959223], [6.684743, 2.749579, 8.960293], [2.952856, 3.968942, 7.198308], [4.946364, 2.493667, 7.264749], [6.935496, 1.027622, 7.196319], [1.493736, 2.02192, 7.207255], [8.392927, 2.967714, 7.200071], [7.121697, -0.752525, 5.537283], [6.618852, 2.781025, 5.522038], [8.62421, 1.256629, 5.311576], [3.267262, 2.215786, 5.532104], [2.772363, 5.735707, 5.514161], [2.491718, -0.010834, 14.522621], [7.303404, 4.898973, 14.48962], [4.89177, -0.057342, 14.512125], [7.357245, -2.457908, 14.295267], [4.894268, 4.975648, 14.505835], [3.681657, 1.239047, 16.179925], [6.136123, -1.251817, 16.174908], [3.655426, 6.15856, 16.181672], [6.113809, 3.675158, 16.178474], [3.671269, -1.240696, 16.241202], [4.897545, 2.456795, 0.019742], [4.886084, 4.904616, 0.020464], [2.431596, 0.010179, 0.018845], [7.370208, 4.903029, 0.02042], [4.911362, 0.004925, 0.019212], [6.113923, 3.676722, 1.770909], [3.673018, -1.235098, 1.708522], [3.686775, 1.239664, 1.772435], [6.140333, -1.248172, 1.774843], [3.659039, 6.163564, 1.766994], [7.299928, 4.907398, 3.454394], [4.902626, -0.056534, 3.447046], [4.910341, 2.467146, 3.660078], [4.894753, 4.979429, 3.443006], [2.499536, -0.00557, 3.436069], [5.279083, 0.835682, 12.46281], [4.670782, 4.186296, 12.395844], [1.672099, 0.328082, 12.44831], [3.709566, -1.218173, 12.648282], [8.193859, 4.682849, 12.403747], [4.445114, 5.915427, 10.720808], [6.424211, 4.495682, 10.71849], [3.484994, 0.509962, 10.75942], [5.459681, -0.967454, 10.717691], [4.965998, 2.526039, 10.665396], [3.720316, -1.20923, 8.943444], [8.132986, 4.700761, 8.959379], [5.215719, 0.76428, 8.943251], [4.691015, 4.230227, 8.959136], [1.748016, 0.280023, 8.943659], [5.417714, -0.956138, 7.203933], [7.40035, -2.430946, 7.258218], [4.468282, 5.942276, 7.201879], [6.414848, 4.475501, 7.200685], [3.474799, 0.507134, 7.197146], [4.661689, 4.166614, 5.537687], [1.700708, 0.327482, 5.525031], [3.700518, -1.203555, 5.313488], [8.182916, 4.67431, 5.528005], [5.229839, 0.811011, 5.519773]]}}], "run_times": ["r²SCAN equation of state in the DFT code (1 atoms): 30 s on 16 vCPUs (AMD EPYC).", "vibrations with the learned potential PET-OMat (108 atoms): 71 s on 16 vCPUs (AMD EPYC).", "search for sites, and vibrations, with the learned potential PET-OMat, 4 runs (88 to 108 atoms): 82 to 185 s each on 16 vCPUs (AMD EPYC, Intel Xeon).", "r²SCAN relaxation, 4 runs (100 to 108 atoms): 260 to 1,384 s each on 16 vCPUs (AMD EPYC, Intel Xeon).", "search for the boundary's structure with the learned potential PET-OMat, 3 runs (88 to 100 atoms): 43 to 80 s each on 16 vCPUs (AMD EPYC, Intel Xeon).", "r²SCAN relaxation, 10 runs (88 to 100 atoms): 182 to 1,808 s each on 60 vCPUs (AMD EPYC, Intel Xeon)."]}